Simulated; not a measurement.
{"material": "B in Ni at 500 K", "family": "solutes at the grain boundaries of a chip's metals", "design": {"metal": "Ni", "solute": "B", "kelvin": 500}, "subject": "A solute's segregation to high-angle grain boundaries of a metal", "method": "The DFT code: r²SCAN with PAW at 420 eV and Gaussian smearing of 0.2 eV, extrapolated to none, with spin where the host is Ni, and a starting spin on solutes that may keep one. One solute lies in a cube of 108 atoms, or at one of three high-angle boundaries in a periodic bicrystal of 88 to 100. The learned potential PET-OMat (or PET-MAD, for O and F in Ni) picks up to four sites at each, and DFT relaxes them. The boundaries' widths, the harmonic vibrations and the thermal expansion come from such a potential. White and Coghlan's isotherm combines the sites. Each energy is corrected, from DFT's stress, for the strain that the cell would release if the grain could swell or the boundary widen. The boundary's stiffness is the potential's.", "check_against_measurements": {"summary": "Fourteen pairs, eleven in Cu or Ni and one each in Al, Pt and Nb, were compared with tracer diffusion, Auger spectra, microanalysis and boundary energies (among them Divinski and co-workers' on Ag, Bi, Ge and Ni in Cu), whose methods can differ by 0.3 eV, and by 0.9 for Fe in Cu. The change between two solutes, which was tested only in Cu and Ni, was 0.28 eV off, against 0.46 for predicting no change (in Cu alone, 0.27 against 0.34), with 17 of 18 large changes in the right direction, and our values were on average 0.2 eV too strong, and up to 0.5, or 0.7 for Co in Nb, a metal that isn't offered because one of our boundaries in it is unsound. The measured values were about 0.6 of ours, so the error grows with the strength, and none stronger than −1.1 eV was checked outside Fe. In Fe, which isn't offered, ten pairs did worse than predicting no change (0.55 against 0.35). Six more pairs, whose measurements are probably only bounds, came out 0.2 to 0.7 eV stronger than those, and nothing checks a solute in Ag, the deepest site or the added volume. The clean boundaries' energies, which the reports print, failed a check against hot metals (0.92 J/m² in Cu, against 0.63).", "properties": {"free energy of segregation to the boundaries": {"bar": "missed, with an error in a change of 0.28 eV on the fourteen pairs that we picked after seeing the measurements and before calculating, which is just at the bar and beats the 0.46 of predicting no change, and of 0.47 eV, with 12 of 18 large changes in the right direction, under the rules as first written, where predicting no change gives 0.39", "least_change_taken_as_resolved": "0.55 eV"}}, "failed": {"a clean boundary's energy": "an error in a change of 0.60 in the logarithm, against a bar of 0.30 and 0.50 for predicting no change"}}, "limits": "Three ordered boundaries stand for a polycrystal's. The sites fill independently, so solutes neither attract nor repel one another, beyond their own images 7 to 10 Å away. Whether the solute would dissolve or precipitate isn't tested. A site is set aside if the boundary rebuilds around it and stays so without the solute. In the small cell one grain can slide about 1 Å towards a solute. Such sites are kept, and their number is rough. A solute with no preference comes out near −0.05 eV, since the sites that are counted can make several monolayers. A solute with spin starts from one state in each cell, and no lower one is sought. In test cells of non-magnetic metals, of which only Cu's had a grain boundary, other starts lowered none by more than 0.13 eV, except Co in Au (0.7 eV).", "values": [{"property": "volume that one dissolved atom adds", "value": 8.057, "unit": "Å³"}, {"property": "free energy of segregation to the boundaries", "value": -1.625, "unit": "eV"}, {"property": "segregation energy at the deepest site that was calculated", "value": -1.828, "unit": "eV"}], "free_energy_of_segregation_eV_by_kelvin": {"400": -1.639, "500": -1.625, "600": -1.61, "700": -1.596, "800": -1.582, "900": -1.569}, "report": "Ni is fcc here, with a = 3.478 Å and a bulk modulus of 220 GPa, and is ferromagnetic, with 0.80 µB an atom.\nIn the grain, B (interstitial, 6 neighbours at 1.87 Å and the next at 3.04) changes the volume by +8.06 Å³, or +77% of one Ni atom's. The learned potential PET-OMat relaxed that cell, and r²SCAN's forces on it were too small to ask for a further step.\nAnother site there (in place of one Ni, 12 neighbours at 2.27–2.55 Å and the next at 3.30) is 0.36 eV higher.\nThe energy to move one B from the grain to each site, without vibrations, so that a negative one attracts it. The learned potential PET-OMat picked and first relaxed these sites, and r²SCAN in the DFT code relaxed them further wherever its forces asked for that. A site's number names a place in that clean boundary, and is the same for every solute in this metal. Its count can take in other sites that are nearly alike.\n  Σ5(210) tilt, clean 1.42 J/m² at 0 K:\n    -1.66 eV, counted as 7.4 sites/nm² (interstitial, 9 neighbours at 2.00–2.42 Å and the next at 2.87)\n    -1.37 eV, counted as 7.4 sites/nm² (in place of one Ni, 0.5 Å from site 1, with like sites only 2.18 Å apart, 9 neighbours at 2.09–2.25 Å and the next at 3.06)\n    -1.19 eV, counted as 7.4 sites/nm² (in place of one Ni, 0.4 Å from site 1, with like sites only 2.18 Å apart, 9 neighbours at 2.08–2.28 Å and the next at 3.08)\n  Σ9(221) tilt, clean 1.30 J/m² at 0 K:\n    -1.63 eV, counted as 11.0 sites/nm² (interstitial, with like sites only 2.46 Å apart, 8 neighbours at 1.94–2.19 Å and the next at 3.04)\n    -1.28 eV, counted as 11.0 sites/nm² (interstitial, with like sites only 2.31 Å apart, 8 neighbours at 1.95–2.21 Å and the next at 2.89)\n    -1.07 eV, counted as 11.0 sites/nm² (interstitial, with like sites only 2.46 Å apart, 7 neighbours at 1.87–2.22 Å and the next at 3.00)\n  Σ5(100) twist, clean 1.24 J/m² at 0 K:\n    -1.83 eV, counted as 13.2 sites/nm² (interstitial, with like sites only 2.36 Å apart, 8 neighbours at 1.97–2.16 Å and the next at 2.74)\n    -1.30 eV, counted as 26.4 sites/nm² (interstitial, with like sites only 2.26 Å apart, 8 neighbours at 1.92–2.35 Å and the next at 2.72)\nTo the three boundaries together, at 500 K and a quarter of a monolayer, the free energy of segregation is -1.63 eV. It would be -1.68 without the vibrations and thermal expansion, which are the learned potential's, on the structures that it relaxed.\nThe isotherm gives every solute a lone atom's energy, even on neighbouring sites. If only every second one could fill where like sites are marked as close, and no site but those listed, the free energy would be -1.52 eV.", "cells": [{"cell": "clean grain", "dft_version": "0.2.0", "k_mesh": [6, 6, 6], "energy_eV": -631290.782181443, "stress_GPa": [[-0.0694, 0.0, 0.0], [0.0, -0.0694, -0.0], [0.0, -0.0, -0.0694]], "total_site_moment_bohr_magnetons": 86.29, "start_made_by": "the ideal lattice", "start_angstrom": {"symbols": ["Ni", "Ni", "Ni", "Ni", "Ni", "Ni", "Ni", "Ni", "Ni", "Ni", "Ni", "Ni", "Ni", "Ni", "Ni", "Ni", "Ni", "Ni", "Ni", "Ni", "Ni", "Ni", "Ni", "Ni", "Ni", "Ni", "Ni", "Ni", "Ni", "Ni", "Ni", "Ni", "Ni", "Ni", "Ni", "Ni", "Ni", "Ni", "Ni", "Ni", "Ni", "Ni", "Ni", "Ni", "Ni", "Ni", "Ni", "Ni", "Ni", "Ni", "Ni", "Ni", "Ni", "Ni", "Ni", "Ni", "Ni", "Ni", "Ni", "Ni", "Ni", "Ni", "Ni", "Ni", "Ni", "Ni", "Ni", "Ni", "Ni", "Ni", "Ni", "Ni", "Ni", "Ni", "Ni", "Ni", "Ni", "Ni", "Ni", "Ni", "Ni", "Ni", "Ni", "Ni", "Ni", "Ni", "Ni", "Ni", "Ni", "Ni", "Ni", "Ni", "Ni", "Ni", "Ni", "Ni", "Ni", "Ni", "Ni", "Ni", "Ni", "Ni", "Ni", "Ni", "Ni", "Ni", "Ni", "Ni"], "cell": [[10.4352, 0.0, 0.0], [0.0, 10.4352, 0.0], [0.0, 0.0, 10.4352]], "positions": [[0.0, 0.0, 0.0], [0.0, 1.7392, 1.7392], [1.7392, 0.0, 1.7392], [1.7392, 1.7392, 0.0], [0.0, 0.0, 3.4784], [0.0, 1.7392, 5.2176], [1.7392, 0.0, 5.2176], [1.7392, 1.7392, 3.4784], [0.0, 0.0, 6.9568], [0.0, 1.7392, 8.696], [1.7392, 0.0, 8.696], [1.7392, 1.7392, 6.9568], [0.0, 3.4784, 0.0], [0.0, 5.2176, 1.7392], [1.7392, 3.4784, 1.7392], [1.7392, 5.2176, 0.0], [0.0, 3.4784, 3.4784], [0.0, 5.2176, 5.2176], [1.7392, 3.4784, 5.2176], [1.7392, 5.2176, 3.4784], [0.0, 3.4784, 6.9568], [0.0, 5.2176, 8.696], [1.7392, 3.4784, 8.696], [1.7392, 5.2176, 6.9568], [0.0, 6.9568, 0.0], [0.0, 8.696, 1.7392], [1.7392, 6.9568, 1.7392], [1.7392, 8.696, 0.0], [0.0, 6.9568, 3.4784], [0.0, 8.696, 5.2176], [1.7392, 6.9568, 5.2176], [1.7392, 8.696, 3.4784], [0.0, 6.9568, 6.9568], [0.0, 8.696, 8.696], [1.7392, 6.9568, 8.696], [1.7392, 8.696, 6.9568], [3.4784, 0.0, 0.0], [3.4784, 1.7392, 1.7392], [5.2176, 0.0, 1.7392], [5.2176, 1.7392, 0.0], [3.4784, 0.0, 3.4784], [3.4784, 1.7392, 5.2176], [5.2176, 0.0, 5.2176], [5.2176, 1.7392, 3.4784], [3.4784, 0.0, 6.9568], [3.4784, 1.7392, 8.696], [5.2176, 0.0, 8.696], [5.2176, 1.7392, 6.9568], [3.4784, 3.4784, 0.0], [3.4784, 5.2176, 1.7392], [5.2176, 3.4784, 1.7392], [5.2176, 5.2176, 0.0], [3.4784, 3.4784, 3.4784], [3.4784, 5.2176, 5.2176], [5.2176, 3.4784, 5.2176], [5.2176, 5.2176, 3.4784], [3.4784, 3.4784, 6.9568], [3.4784, 5.2176, 8.696], [5.2176, 3.4784, 8.696], [5.2176, 5.2176, 6.9568], [3.4784, 6.9568, 0.0], [3.4784, 8.696, 1.7392], [5.2176, 6.9568, 1.7392], [5.2176, 8.696, 0.0], [3.4784, 6.9568, 3.4784], [3.4784, 8.696, 5.2176], [5.2176, 6.9568, 5.2176], [5.2176, 8.696, 3.4784], [3.4784, 6.9568, 6.9568], [3.4784, 8.696, 8.696], [5.2176, 6.9568, 8.696], [5.2176, 8.696, 6.9568], [6.9568, 0.0, 0.0], [6.9568, 1.7392, 1.7392], [8.696, 0.0, 1.7392], [8.696, 1.7392, 0.0], [6.9568, 0.0, 3.4784], [6.9568, 1.7392, 5.2176], [8.696, 0.0, 5.2176], [8.696, 1.7392, 3.4784], [6.9568, 0.0, 6.9568], [6.9568, 1.7392, 8.696], [8.696, 0.0, 8.696], [8.696, 1.7392, 6.9568], [6.9568, 3.4784, 0.0], [6.9568, 5.2176, 1.7392], [8.696, 3.4784, 1.7392], [8.696, 5.2176, 0.0], [6.9568, 3.4784, 3.4784], [6.9568, 5.2176, 5.2176], [8.696, 3.4784, 5.2176], [8.696, 5.2176, 3.4784], [6.9568, 3.4784, 6.9568], [6.9568, 5.2176, 8.696], [8.696, 3.4784, 8.696], [8.696, 5.2176, 6.9568], [6.9568, 6.9568, 0.0], [6.9568, 8.696, 1.7392], [8.696, 6.9568, 1.7392], [8.696, 8.696, 0.0], [6.9568, 6.9568, 3.4784], [6.9568, 8.696, 5.2176], [8.696, 6.9568, 5.2176], [8.696, 8.696, 3.4784], [6.9568, 6.9568, 6.9568], [6.9568, 8.696, 8.696], [8.696, 6.9568, 8.696], [8.696, 8.696, 6.9568]]}, "relaxed_by_dft_angstrom": {"symbols": ["Ni", "Ni", "Ni", "Ni", "Ni", "Ni", "Ni", "Ni", "Ni", "Ni", "Ni", "Ni", "Ni", "Ni", "Ni", "Ni", "Ni", "Ni", "Ni", "Ni", "Ni", "Ni", "Ni", "Ni", "Ni", "Ni", "Ni", "Ni", "Ni", "Ni", "Ni", "Ni", "Ni", "Ni", "Ni", "Ni", "Ni", "Ni", "Ni", "Ni", "Ni", "Ni", "Ni", "Ni", "Ni", "Ni", "Ni", "Ni", "Ni", "Ni", "Ni", "Ni", "Ni", "Ni", "Ni", "Ni", "Ni", "Ni", "Ni", "Ni", "Ni", "Ni", "Ni", "Ni", "Ni", "Ni", "Ni", "Ni", "Ni", "Ni", "Ni", "Ni", "Ni", "Ni", "Ni", "Ni", "Ni", "Ni", "Ni", "Ni", "Ni", "Ni", "Ni", "Ni", "Ni", "Ni", "Ni", "Ni", "Ni", "Ni", "Ni", "Ni", "Ni", "Ni", "Ni", "Ni", "Ni", "Ni", "Ni", "Ni", "Ni", "Ni", "Ni", "Ni", "Ni", "Ni", "Ni", "Ni"], "cell": [[10.4352, 0.0, 0.0], [0.0, 10.4352, 0.0], [0.0, 0.0, 10.4352]], "positions": [[-0.0, -0.0, -0.0], [-0.0, 1.7392, 1.7392], [1.7392, -0.0, 1.7392], [1.7392, 1.7392, -0.0], [-0.0, -0.0, 3.4784], [-0.0, 1.7392, 5.2176], [1.7392, -0.0, 5.2176], [1.7392, 1.7392, 3.4784], [-0.0, -0.0, 6.9568], [-0.0, 1.7392, 8.696], [1.7392, -0.0, 8.696], [1.7392, 1.7392, 6.9568], [-0.0, 3.4784, -0.0], [-0.0, 5.2176, 1.7392], [1.7392, 3.4784, 1.7392], [1.7392, 5.2176, -0.0], [-0.0, 3.4784, 3.4784], [-0.0, 5.2176, 5.2176], [1.7392, 3.4784, 5.2176], [1.7392, 5.2176, 3.4784], [-0.0, 3.4784, 6.9568], [-0.0, 5.2176, 8.696], [1.7392, 3.4784, 8.696], [1.7392, 5.2176, 6.9568], [-0.0, 6.9568, -0.0], [-0.0, 8.696, 1.7392], [1.7392, 6.9568, 1.7392], [1.7392, 8.696, -0.0], [-0.0, 6.9568, 3.4784], [-0.0, 8.696, 5.2176], [1.7392, 6.9568, 5.2176], [1.7392, 8.696, 3.4784], [-0.0, 6.9568, 6.9568], [-0.0, 8.696, 8.696], [1.7392, 6.9568, 8.696], [1.7392, 8.696, 6.9568], [3.4784, -0.0, -0.0], [3.4784, 1.7392, 1.7392], [5.2176, -0.0, 1.7392], [5.2176, 1.7392, -0.0], [3.4784, -0.0, 3.4784], [3.4784, 1.7392, 5.2176], [5.2176, -0.0, 5.2176], [5.2176, 1.7392, 3.4784], [3.4784, -0.0, 6.9568], [3.4784, 1.7392, 8.696], [5.2176, -0.0, 8.696], [5.2176, 1.7392, 6.9568], [3.4784, 3.4784, -0.0], [3.4784, 5.2176, 1.7392], [5.2176, 3.4784, 1.7392], [5.2176, 5.2176, -0.0], [3.4784, 3.4784, 3.4784], [3.4784, 5.2176, 5.2176], [5.2176, 3.4784, 5.2176], [5.2176, 5.2176, 3.4784], [3.4784, 3.4784, 6.9568], [3.4784, 5.2176, 8.696], [5.2176, 3.4784, 8.696], [5.2176, 5.2176, 6.9568], [3.4784, 6.9568, -0.0], [3.4784, 8.696, 1.7392], [5.2176, 6.9568, 1.7392], [5.2176, 8.696, -0.0], [3.4784, 6.9568, 3.4784], [3.4784, 8.696, 5.2176], [5.2176, 6.9568, 5.2176], [5.2176, 8.696, 3.4784], [3.4784, 6.9568, 6.9568], [3.4784, 8.696, 8.696], [5.2176, 6.9568, 8.696], [5.2176, 8.696, 6.9568], [6.9568, -0.0, -0.0], [6.9568, 1.7392, 1.7392], [8.696, -0.0, 1.7392], [8.696, 1.7392, -0.0], [6.9568, -0.0, 3.4784], [6.9568, 1.7392, 5.2176], [8.696, -0.0, 5.2176], [8.696, 1.7392, 3.4784], [6.9568, -0.0, 6.9568], [6.9568, 1.7392, 8.696], [8.696, -0.0, 8.696], [8.696, 1.7392, 6.9568], [6.9568, 3.4784, -0.0], [6.9568, 5.2176, 1.7392], [8.696, 3.4784, 1.7392], [8.696, 5.2176, -0.0], [6.9568, 3.4784, 3.4784], [6.9568, 5.2176, 5.2176], [8.696, 3.4784, 5.2176], [8.696, 5.2176, 3.4784], [6.9568, 3.4784, 6.9568], [6.9568, 5.2176, 8.696], [8.696, 3.4784, 8.696], [8.696, 5.2176, 6.9568], [6.9568, 6.9568, -0.0], [6.9568, 8.696, 1.7392], [8.696, 6.9568, 1.7392], [8.696, 8.696, -0.0], [6.9568, 6.9568, 3.4784], [6.9568, 8.696, 5.2176], [8.696, 6.9568, 5.2176], [8.696, 8.696, 3.4784], [6.9568, 6.9568, 6.9568], [6.9568, 8.696, 8.696], [8.696, 6.9568, 8.696], [8.696, 8.696, 6.9568]]}}, {"cell": "grain with one B", "site": "interstitial, 6 neighbours at 1.87 Å and the next at 3.04", "energy_from_the_grain_eV": 0.0, "dft_version": "0.2.0", "k_mesh": [6, 6, 6], "energy_eV": -631446.823804459, "stress_GPa": [[-1.6307, -0.0, -0.0], [-0.0, -1.6307, -0.0], [-0.0, -0.0, -1.6307]], "total_site_moment_bohr_magnetons": 83.67, "start_made_by": "relaxation in the learned potential PET-OMat", "start_angstrom": {"symbols": ["Ni", "Ni", "Ni", "Ni", "Ni", "Ni", "Ni", "Ni", "Ni", "Ni", "Ni", "Ni", "Ni", "Ni", "Ni", "Ni", "Ni", "Ni", "Ni", "Ni", "Ni", "Ni", "Ni", "Ni", "Ni", "Ni", "Ni", "Ni", "Ni", "Ni", "Ni", "Ni", "Ni", "Ni", "Ni", "Ni", "Ni", "Ni", "Ni", "Ni", "Ni", "Ni", "Ni", "Ni", "Ni", "Ni", "Ni", "Ni", "Ni", "Ni", "Ni", "Ni", "Ni", "Ni", "Ni", "Ni", "Ni", "Ni", "Ni", "Ni", "Ni", "Ni", "Ni", "Ni", "Ni", "Ni", "Ni", "Ni", "Ni", "Ni", "Ni", "Ni", "Ni", "Ni", "Ni", "Ni", "Ni", "Ni", "Ni", "Ni", "Ni", "Ni", "Ni", "Ni", "Ni", "Ni", "Ni", "Ni", "Ni", "Ni", "Ni", "Ni", "Ni", "Ni", "Ni", "Ni", "Ni", "Ni", "Ni", "Ni", "Ni", "Ni", "Ni", "Ni", "Ni", "Ni", "Ni", "Ni", "B"], "cell": [[10.4352, 0.0, 0.0], [0.0, 10.4352, 0.0], [0.0, 0.0, 10.4352]], "positions": [[-0.022754, -0.021283, -0.018652], [-0.141912, 1.734055, 1.736686], [1.732585, -0.140441, 1.736686], [1.732585, 1.734055, -0.13781], [-0.022754, -0.021283, 3.492024], [-0.027855, 1.734055, 5.234777], [1.732585, -0.026385, 5.234777], [1.732585, 1.734055, 3.611182], [-0.012686, -0.011216, 6.954286], [-0.027855, 1.734055, 8.673795], [1.732585, -0.026385, 8.673795], [1.732585, 1.734055, 6.954286], [-0.022754, 3.489393, -0.018652], [-0.027855, 5.232146, 1.736686], [1.732585, 3.608551, 1.736686], [1.732585, 5.232146, -0.023754], [-0.022754, 3.489393, 3.492024], [-0.012138, 5.218671, 5.221302], [1.732585, 3.494494, 5.234777], [1.732585, 5.232146, 3.497126], [-0.012686, 3.479326, 6.954286], [-0.012138, 5.218671, 8.68727], [1.732585, 3.494494, 8.673795], [1.732585, 5.221496, 6.954286], [-0.012686, 6.951655, -0.008585], [-0.027855, 8.671164, 1.736686], [1.732585, 6.951655, 1.736686], [1.732585, 8.671164, -0.023754], [-0.012686, 6.951655, 3.481957], [-0.012138, 8.684639, 5.221302], [1.732585, 6.951655, 5.224127], [1.732585, 8.671164, 3.497126], [-0.010996, 6.951655, 6.954286], [-0.012138, 8.684639, 8.68727], [1.732585, 6.951655, 8.684445], [1.732585, 8.681814, 6.954286], [3.487923, -0.021283, -0.018652], [3.607081, 1.734055, 1.736686], [5.230676, -0.026385, 1.736686], [5.230676, 1.734055, -0.023754], [3.487923, -0.021283, 3.492024], [3.493024, 1.734055, 5.234777], [5.2172, -0.010667, 5.221302], [5.230676, 1.734055, 3.497126], [3.477856, -0.011216, 6.954286], [3.493024, 1.734055, 8.673795], [5.2172, -0.010667, 8.68727], [5.220026, 1.734055, 6.954286], [3.487923, 3.489393, -0.018652], [3.493024, 5.232146, 1.736686], [5.230676, 3.494494, 1.736686], [5.2172, 5.218671, -0.008036], [3.487923, 3.489393, 3.492024], [3.477307, 5.218671, 5.221302], [5.2172, 3.478777, 5.221302], [5.2172, 5.218671, 3.481408], [3.477856, 3.479326, 6.954286], [3.477307, 5.218671, 8.68727], [5.2172, 3.478777, 8.68727], [5.214498, 5.215968, 6.954286], [3.477856, 6.951655, -0.008585], [3.493024, 8.671164, 1.736686], [5.220026, 6.951655, 1.736686], [5.2172, 8.684639, -0.008036], [3.477856, 6.951655, 3.481957], [3.477307, 8.684639, 5.221302], [5.214498, 6.951655, 5.218599], [5.2172, 8.684639, 3.481408], [3.476165, 6.951655, 6.954286], [3.477307, 8.684639, 8.68727], [5.214498, 6.951655, 8.689973], [5.214498, 8.687342, 6.954286], [6.950185, -0.011216, -0.008585], [6.950185, 1.734055, 1.736686], [8.669693, -0.026385, 1.736686], [8.669693, 1.734055, -0.023754], [6.950185, -0.011216, 3.481957], [6.950185, 1.734055, 5.224127], [8.683169, -0.010667, 5.221302], [8.669693, 1.734055, 3.497126], [6.950185, -0.009526, 6.954286], [6.950185, 1.734055, 8.684445], [8.683169, -0.010667, 8.68727], [8.680343, 1.734055, 6.954286], [6.950185, 3.479326, -0.008585], [6.950185, 5.221496, 1.736686], [8.669693, 3.494494, 1.736686], [8.683169, 5.218671, -0.008036], [6.950185, 3.479326, 3.481957], [6.950185, 5.215968, 5.218599], [8.683169, 3.478777, 5.221302], [8.683169, 5.218671, 3.481408], [6.950185, 3.477635, 6.954286], [6.950185, 5.215968, 8.689973], [8.683169, 3.478777, 8.68727], [8.685872, 5.215968, 6.954286], [6.950185, 6.951655, -0.006894], [6.950185, 8.681814, 1.736686], [8.680343, 6.951655, 1.736686], [8.683169, 8.684639, -0.008036], [6.950185, 6.951655, 3.480266], [6.950185, 8.687342, 5.218599], [8.685872, 6.951655, 5.218599], [8.683169, 8.684639, 3.481408], [6.950185, 6.951655, 6.954286], [6.950185, 8.687342, 8.689973], [8.685872, 6.951655, 8.689973], [8.685872, 8.687342, 6.954286], [1.732585, 1.734055, 1.736686]]}, "relaxed_by_dft_angstrom": {"symbols": ["Ni", "Ni", "Ni", "Ni", "Ni", "Ni", "Ni", "Ni", "Ni", "Ni", "Ni", "Ni", "Ni", "Ni", "Ni", "Ni", "Ni", "Ni", "Ni", "Ni", "Ni", "Ni", "Ni", "Ni", "Ni", "Ni", "Ni", "Ni", "Ni", "Ni", "Ni", "Ni", "Ni", "Ni", "Ni", "Ni", "Ni", "Ni", "Ni", "Ni", "Ni", "Ni", "Ni", "Ni", "Ni", "Ni", "Ni", "Ni", "Ni", "Ni", "Ni", "Ni", "Ni", "Ni", "Ni", "Ni", "Ni", "Ni", "Ni", "Ni", "Ni", "Ni", "Ni", "Ni", "Ni", "Ni", "Ni", "Ni", "Ni", "Ni", "Ni", "Ni", "Ni", "Ni", "Ni", "Ni", "Ni", "Ni", "Ni", "Ni", "Ni", "Ni", "Ni", "Ni", "Ni", "Ni", "Ni", "Ni", "Ni", "Ni", "Ni", "Ni", "Ni", "Ni", "Ni", "Ni", "Ni", "Ni", "Ni", "Ni", "Ni", "Ni", "Ni", "Ni", "Ni", "Ni", "Ni", "Ni", "B"], "cell": [[10.4352, 0.0, 0.0], [0.0, 10.4352, 0.0], [0.0, 0.0, 10.4352]], "positions": [[-0.022753, -0.021283, -0.018652], [-0.141911, 1.734055, 1.736686], [1.732585, -0.140441, 1.736686], [1.732585, 1.734055, -0.13781], [-0.022753, -0.021283, 3.492024], [-0.027855, 1.734055, 5.234777], [1.732585, -0.026385, 5.234777], [1.732585, 1.734055, 3.611182], [-0.012686, -0.011216, 6.954286], [-0.027855, 1.734055, 8.673795], [1.732585, -0.026385, 8.673795], [1.732585, 1.734055, 6.954286], [-0.022753, 3.489393, -0.018652], [-0.027855, 5.232146, 1.736686], [1.732585, 3.608551, 1.736686], [1.732585, 5.232146, -0.023754], [-0.022753, 3.489393, 3.492024], [-0.012137, 5.218671, 5.221302], [1.732585, 3.494495, 5.234777], [1.732585, 5.232146, 3.497126], [-0.012686, 3.479326, 6.954286], [-0.012137, 5.218671, 8.68727], [1.732585, 3.494495, 8.673795], [1.732585, 5.221496, 6.954286], [-0.012686, 6.951655, -0.008585], [-0.027855, 8.671164, 1.736686], [1.732585, 6.951655, 1.736686], [1.732585, 8.671164, -0.023754], [-0.012686, 6.951655, 3.481957], [-0.012137, 8.684639, 5.221302], [1.732585, 6.951655, 5.224127], [1.732585, 8.671164, 3.497126], [-0.010996, 6.951655, 6.954286], [-0.012137, 8.684639, 8.68727], [1.732585, 6.951655, 8.684445], [1.732585, 8.681814, 6.954286], [3.487923, -0.021283, -0.018652], [3.607081, 1.734055, 1.736686], [5.230676, -0.026385, 1.736686], [5.230676, 1.734055, -0.023754], [3.487923, -0.021283, 3.492024], [3.493024, 1.734055, 5.234777], [5.217201, -0.010667, 5.221302], [5.230676, 1.734055, 3.497126], [3.477856, -0.011216, 6.954286], [3.493024, 1.734055, 8.673795], [5.217201, -0.010667, 8.68727], [5.220026, 1.734055, 6.954286], [3.487923, 3.489393, -0.018652], [3.493024, 5.232146, 1.736686], [5.230676, 3.494495, 1.736686], [5.217201, 5.218671, -0.008036], [3.487923, 3.489393, 3.492024], [3.477307, 5.218671, 5.221302], [5.217201, 3.478777, 5.221302], [5.217201, 5.218671, 3.481408], [3.477856, 3.479326, 6.954286], [3.477307, 5.218671, 8.68727], [5.217201, 3.478777, 8.68727], [5.214498, 5.215968, 6.954286], [3.477856, 6.951655, -0.008585], [3.493024, 8.671164, 1.736686], [5.220026, 6.951655, 1.736686], [5.217201, 8.684639, -0.008036], [3.477856, 6.951655, 3.481957], [3.477307, 8.684639, 5.221302], [5.214498, 6.951655, 5.218599], [5.217201, 8.684639, 3.481408], [3.476165, 6.951655, 6.954286], [3.477307, 8.684639, 8.68727], [5.214498, 6.951655, 8.689973], [5.214498, 8.687342, 6.954286], [6.950185, -0.011216, -0.008585], [6.950185, 1.734055, 1.736686], [8.669694, -0.026385, 1.736686], [8.669694, 1.734055, -0.023754], [6.950185, -0.011216, 3.481957], [6.950185, 1.734055, 5.224127], [8.683169, -0.010667, 5.221302], [8.669694, 1.734055, 3.497126], [6.950185, -0.009525, 6.954286], [6.950185, 1.734055, 8.684445], [8.683169, -0.010667, 8.68727], [8.680344, 1.734055, 6.954286], [6.950185, 3.479326, -0.008585], [6.950185, 5.221496, 1.736686], [8.669694, 3.494495, 1.736686], [8.683169, 5.218671, -0.008036], [6.950185, 3.479326, 3.481957], [6.950185, 5.215968, 5.218599], [8.683169, 3.478777, 5.221302], [8.683169, 5.218671, 3.481408], [6.950185, 3.477635, 6.954286], [6.950185, 5.215968, 8.689973], [8.683169, 3.478777, 8.68727], [8.685872, 5.215968, 6.954286], [6.950185, 6.951655, -0.006894], [6.950185, 8.681814, 1.736686], [8.680344, 6.951655, 1.736686], [8.683169, 8.684639, -0.008036], [6.950185, 6.951655, 3.480266], [6.950185, 8.687342, 5.218599], [8.685872, 6.951655, 5.218599], [8.683169, 8.684639, 3.481408], [6.950185, 6.951655, 6.954286], [6.950185, 8.687342, 8.689973], [8.685872, 6.951655, 8.689973], [8.685872, 8.687342, 6.954286], [1.732585, 1.734055, 1.736686]]}}, {"cell": "grain with one B", "site": "in place of one Ni, 12 neighbours at 2.27–2.55 Å and the next at 3.30", "energy_from_the_grain_eV": 0.363, "dft_version": "0.2.0", "k_mesh": [6, 6, 6], "energy_eV": -625601.2012787699, "stress_GPa": [[0.8876, -0.0, -0.0], [-0.0, 0.8876, -0.0], [-0.0, -0.0, 0.8206]], "total_site_moment_bohr_magnetons": 84.45, "start_made_by": "relaxation in the learned potential PET-OMat", "start_angstrom": {"symbols": ["B", "Ni", "Ni", "Ni", "Ni", "Ni", "Ni", "Ni", "Ni", "Ni", "Ni", "Ni", "Ni", "Ni", "Ni", "Ni", "Ni", "Ni", "Ni", "Ni", "Ni", "Ni", "Ni", "Ni", "Ni", "Ni", "Ni", "Ni", "Ni", "Ni", "Ni", "Ni", "Ni", "Ni", "Ni", "Ni", "Ni", "Ni", "Ni", "Ni", "Ni", "Ni", "Ni", "Ni", "Ni", "Ni", "Ni", "Ni", "Ni", "Ni", "Ni", "Ni", "Ni", "Ni", "Ni", "Ni", "Ni", "Ni", "Ni", "Ni", "Ni", "Ni", "Ni", "Ni", "Ni", "Ni", "Ni", "Ni", "Ni", "Ni", "Ni", "Ni", "Ni", "Ni", "Ni", "Ni", "Ni", "Ni", "Ni", "Ni", "Ni", "Ni", "Ni", "Ni", "Ni", "Ni", "Ni", "Ni", "Ni", "Ni", "Ni", "Ni", "Ni", "Ni", "Ni", "Ni", "Ni", "Ni", "Ni", "Ni", "Ni", "Ni", "Ni", "Ni", "Ni", "Ni", "Ni", "Ni"], "cell": [[10.4352, 0.0, 0.0], [0.0, 10.4352, 0.0], [0.0, 0.0, 10.4352]], "positions": [[0.001144, 0.002503, -0.407839], [0.001144, 1.71018, 1.736955], [1.708821, 0.002503, 1.736955], [1.676856, 1.678215, 0.016086], [0.001144, 0.002503, 3.498435], [0.001144, 1.746652, 5.226567], [1.745293, 0.002503, 5.226567], [1.738877, 1.740236, 3.485009], [0.001144, 0.002503, 6.942951], [0.001144, 1.707145, 8.73016], [1.705786, 0.002503, 8.73016], [1.738563, 1.739921, 6.968215], [0.001144, 3.482694, 0.013674], [0.001144, 5.220103, 1.748132], [1.735438, 3.468923, 1.740493], [1.73996, 5.220103, 0.00906], [0.001144, 3.477545, 3.48209], [0.001144, 5.220103, 5.219476], [1.742246, 3.48254, 5.227061], [1.742156, 5.220103, 3.481937], [0.001144, 3.480961, 6.966259], [0.001144, 5.220103, 8.706585], [1.731892, 3.468365, 8.71267], [1.739518, 5.220103, 6.970723], [0.001144, 6.957511, 0.013674], [0.001144, 8.730026, 1.736955], [1.735438, 6.971282, 1.740493], [1.676856, 8.761991, 0.016086], [0.001144, 6.962661, 3.48209], [0.001144, 8.693554, 5.226567], [1.742246, 6.957666, 5.227061], [1.738877, 8.69997, 3.485009], [0.001144, 6.959245, 6.966259], [0.001144, 8.733061, 8.73016], [1.731892, 6.971841, 8.71267], [1.738563, 8.700284, 6.968215], [3.481336, 0.002503, 0.013674], [3.467565, 1.736796, 1.740493], [5.218744, 0.002503, 1.748132], [5.218744, 1.741319, 0.00906], [3.476186, 0.002503, 3.48209], [3.481181, 1.743604, 5.227061], [5.218744, 0.002503, 5.219476], [5.218744, 1.743514, 3.481937], [3.479602, 0.002503, 6.966259], [3.467006, 1.733251, 8.71267], [5.218744, 0.002503, 8.706585], [5.218744, 1.740877, 6.970723], [3.467983, 3.469341, 0.008454], [3.47674, 5.220103, 1.743826], [5.218744, 3.478098, 1.743826], [5.218744, 5.220103, 0.007593], [3.477965, 3.479323, 3.482435], [3.480292, 5.220103, 5.227643], [5.218744, 3.481651, 5.227643], [5.218744, 5.220103, 3.483668], [3.477201, 3.47856, 6.972168], [3.47509, 5.220103, 8.709073], [5.218744, 3.476449, 8.709073], [5.218744, 5.220103, 6.971403], [3.467983, 6.970864, 0.008454], [3.467565, 8.703409, 1.740493], [5.218744, 6.962107, 1.743826], [5.218744, 8.698887, 0.00906], [3.477965, 6.960882, 3.482435], [3.481181, 8.696601, 5.227061], [5.218744, 6.958555, 5.227643], [5.218744, 8.696692, 3.481937], [3.477201, 6.961646, 6.972168], [3.467006, 8.706955, 8.71267], [5.218744, 6.963757, 8.709073], [5.218744, 8.699329, 6.970723], [6.956153, 0.002503, 0.013674], [6.969924, 1.736796, 1.740493], [8.728667, 0.002503, 1.736955], [8.760633, 1.678215, 0.016086], [6.961303, 0.002503, 3.48209], [6.956308, 1.743604, 5.227061], [8.692196, 0.002503, 5.226567], [8.698612, 1.740236, 3.485009], [6.957886, 0.002503, 6.966259], [6.970482, 1.733251, 8.71267], [8.731702, 0.002503, 8.73016], [8.698926, 1.739921, 6.968215], [6.969506, 3.469341, 0.008454], [6.960749, 5.220103, 1.743826], [8.702051, 3.468923, 1.740493], [8.697528, 5.220103, 0.00906], [6.959524, 3.479323, 3.482435], [6.957197, 5.220103, 5.227643], [8.695243, 3.48254, 5.227061], [8.695333, 5.220103, 3.481937], [6.960287, 3.47856, 6.972168], [6.962398, 5.220103, 8.709073], [8.705597, 3.468365, 8.71267], [8.697971, 5.220103, 6.970723], [6.969506, 6.970864, 0.008454], [6.969924, 8.703409, 1.740493], [8.702051, 6.971282, 1.740493], [8.760633, 8.761991, 0.016086], [6.959524, 6.960882, 3.482435], [6.956308, 8.696601, 5.227061], [8.695243, 6.957666, 5.227061], [8.698612, 8.69997, 3.485009], [6.960287, 6.961646, 6.972168], [6.970482, 8.706955, 8.71267], [8.705597, 6.971841, 8.71267], [8.698926, 8.700284, 6.968215]]}, "relaxed_by_dft_angstrom": {"symbols": ["B", "Ni", "Ni", "Ni", "Ni", "Ni", "Ni", "Ni", "Ni", "Ni", "Ni", "Ni", "Ni", "Ni", "Ni", "Ni", "Ni", "Ni", "Ni", "Ni", "Ni", "Ni", "Ni", "Ni", "Ni", "Ni", "Ni", "Ni", "Ni", "Ni", "Ni", "Ni", "Ni", "Ni", "Ni", "Ni", "Ni", "Ni", "Ni", "Ni", "Ni", "Ni", "Ni", "Ni", "Ni", "Ni", "Ni", "Ni", "Ni", "Ni", "Ni", "Ni", "Ni", "Ni", "Ni", "Ni", "Ni", "Ni", "Ni", "Ni", "Ni", "Ni", "Ni", "Ni", "Ni", "Ni", "Ni", "Ni", "Ni", "Ni", "Ni", "Ni", "Ni", "Ni", "Ni", "Ni", "Ni", "Ni", "Ni", "Ni", "Ni", "Ni", "Ni", "Ni", "Ni", "Ni", "Ni", "Ni", "Ni", "Ni", "Ni", "Ni", "Ni", "Ni", "Ni", "Ni", "Ni", "Ni", "Ni", "Ni", "Ni", "Ni", "Ni", "Ni", "Ni", "Ni", "Ni", "Ni"], "cell": [[10.4352, 0.0, 0.0], [0.0, 10.4352, 0.0], [0.0, 0.0, 10.4352]], "positions": [[0.001144, 0.002503, -0.186037], [0.001144, 1.704238, 1.713275], [1.702879, 0.002503, 1.713275], [1.69408, 1.695439, 0.009989], [0.001144, 0.002503, 3.489474], [0.001144, 1.742871, 5.224615], [1.741512, 0.002503, 5.224615], [1.736534, 1.737892, 3.477573], [0.001144, 0.002503, 6.95002], [0.001144, 1.698659, 8.742801], [1.6973, 0.002503, 8.742801], [1.73635, 1.737709, 6.972527], [0.001144, 3.486197, 0.010295], [0.001144, 5.220103, 1.746252], [1.73673, 3.471006, 1.741065], [1.740458, 5.220103, 0.007293], [0.001144, 3.474955, 3.478575], [0.001144, 5.220103, 5.221061], [1.740015, 3.478893, 5.225602], [1.740399, 5.220103, 3.482594], [0.001144, 3.47658, 6.967878], [0.001144, 5.220103, 8.703349], [1.733847, 3.46995, 8.708268], [1.738916, 5.220103, 6.967802], [0.001144, 6.954009, 0.010295], [0.001144, 8.735968, 1.713275], [1.73673, 6.9692, 1.741065], [1.69408, 8.744767, 0.009989], [0.001144, 6.965251, 3.478575], [0.001144, 8.697335, 5.224615], [1.740015, 6.961312, 5.225602], [1.736534, 8.702313, 3.477573], [0.001144, 6.963626, 6.967878], [0.001144, 8.741547, 8.742801], [1.733847, 6.970256, 8.708268], [1.73635, 8.702497, 6.972527], [3.484838, 0.002503, 0.010295], [3.469648, 1.738089, 1.741065], [5.218744, 0.002503, 1.746252], [5.218744, 1.741816, 0.007293], [3.473597, 0.002503, 3.478575], [3.477535, 1.741374, 5.225602], [5.218744, 0.002503, 5.221061], [5.218744, 1.741757, 3.482594], [3.475221, 0.002503, 6.967878], [3.468591, 1.735205, 8.708268], [5.218744, 0.002503, 8.703349], [5.218744, 1.740275, 6.967802], [3.472367, 3.473726, 0.006832], [3.476951, 5.220103, 1.745017], [5.218744, 3.47831, 1.745017], [5.218744, 5.220103, 0.006457], [3.476569, 3.477927, 3.482379], [3.478182, 5.220103, 5.225798], [5.218744, 3.479541, 5.225798], [5.218744, 5.220103, 3.483744], [3.476234, 3.477592, 6.968692], [3.475825, 5.220103, 8.705031], [5.218744, 3.477184, 8.705031], [5.218744, 5.220103, 6.9674], [3.472367, 6.96648, 0.006832], [3.469648, 8.702117, 1.741065], [5.218744, 6.961896, 1.745017], [5.218744, 8.698389, 0.007293], [3.476569, 6.962279, 3.482379], [3.477535, 8.698832, 5.225602], [5.218744, 6.960665, 5.225798], [5.218744, 8.698449, 3.482594], [3.476234, 6.962614, 6.968692], [3.468591, 8.705, 8.708268], [5.218744, 6.963022, 8.705031], [5.218744, 8.699931, 6.967802], [6.95265, 0.002503, 0.010295], [6.967841, 1.738089, 1.741065], [8.734609, 0.002503, 1.713275], [8.743408, 1.695439, 0.009989], [6.963892, 0.002503, 3.478575], [6.959954, 1.741374, 5.225602], [8.695976, 0.002503, 5.224615], [8.700955, 1.737892, 3.477573], [6.962267, 0.002503, 6.967878], [6.968898, 1.735205, 8.708268], [8.740188, 0.002503, 8.742801], [8.701139, 1.737709, 6.972527], [6.965121, 3.473726, 0.006832], [6.960538, 5.220103, 1.745017], [8.700759, 3.471006, 1.741065], [8.697031, 5.220103, 0.007293], [6.96092, 3.477927, 3.482379], [6.959306, 5.220103, 5.225798], [8.697473, 3.478893, 5.225602], [8.69709, 5.220103, 3.482594], [6.961255, 3.477592, 6.968692], [6.961663, 5.220103, 8.705031], [8.703642, 3.46995, 8.708268], [8.698572, 5.220103, 6.967802], [6.965121, 6.96648, 0.006832], [6.967841, 8.702117, 1.741065], [8.700759, 6.9692, 1.741065], [8.743408, 8.744767, 0.009989], [6.96092, 6.962279, 3.482379], [6.959954, 8.698832, 5.225602], [8.697473, 6.961312, 5.225602], [8.700955, 8.702313, 3.477573], [6.961255, 6.962614, 6.968692], [6.968898, 8.705, 8.708268], [8.703642, 6.970256, 8.708268], [8.701139, 8.702497, 6.972527]]}}, {"cell": "clean Σ5(210) tilt boundary", "dft_version": "0.2.0", "k_mesh": [5, 4, 2], "energy_eV": -514375.4687607335, "stress_GPa": [[2.1371, 0.0001, -0.1348], [0.0001, 3.2277, -0.0637], [-0.1348, -0.0637, -0.5934]], "total_site_moment_bohr_magnetons": 72.12, "start_made_by": "relaxation in the learned potential PET-OMat", "start_angstrom": {"symbols": ["Ni", "Ni", "Ni", "Ni", "Ni", "Ni", "Ni", "Ni", "Ni", "Ni", "Ni", "Ni", "Ni", "Ni", "Ni", "Ni", "Ni", "Ni", "Ni", "Ni", "Ni", "Ni", "Ni", "Ni", "Ni", "Ni", "Ni", "Ni", "Ni", "Ni", "Ni", "Ni", "Ni", "Ni", "Ni", "Ni", "Ni", "Ni", "Ni", "Ni", "Ni", "Ni", "Ni", "Ni", "Ni", "Ni", "Ni", "Ni", "Ni", "Ni", "Ni", "Ni", "Ni", "Ni", "Ni", "Ni", "Ni", "Ni", "Ni", "Ni", "Ni", "Ni", "Ni", "Ni", "Ni", "Ni", "Ni", "Ni", "Ni", "Ni", "Ni", "Ni", "Ni", "Ni", "Ni", "Ni", "Ni", "Ni", "Ni", "Ni", "Ni", "Ni", "Ni", "Ni", "Ni", "Ni", "Ni", "Ni"], "cell": [[6.9568, 0.0, 0.0], [0.0, 7.777939, -0.0], [-0.028987, 1.490772, 17.769768]], "positions": [[1.725689, 1.976491, 14.00694], [3.465594, 3.524766, 14.529342], [1.725414, 5.067471, 15.390601], [1.724205, 2.766764, 16.230009], [3.46329, 4.294978, 16.908952], [6.940482, 1.99427, 17.748361], [1.750888, 2.046204, 0.839851], [3.490792, 3.594479, 1.362253], [3.485547, 1.214253, 2.464736], [1.741833, 2.018969, 4.109696], [1.741341, 7.460923, 3.548519], [6.948535, 8.245686, 12.904457], [1.735941, 1.999016, 11.820674], [3.474649, 3.552001, 11.259497], [3.475516, 1.204352, 10.425096], [1.737266, 2.798121, 9.601908], [1.737673, 8.230225, 8.861344], [3.477462, 2.002513, 8.084547], [1.73902, 3.568457, 7.284646], [1.739609, 1.229714, 6.507849], [3.479215, 2.772849, 5.767285], [3.480165, 0.477648, 4.944097], [3.464889, 5.86546, 14.00694], [5.204794, 7.413736, 14.529342], [3.464614, 8.956441, 15.390601], [3.463405, 6.655733, 16.230009], [5.20249, 8.183947, 16.908952], [1.722882, 5.88324, 17.748361], [3.490088, 5.935173, 0.839851], [5.229992, 7.483448, 1.362253], [5.224747, 5.103223, 2.464736], [3.481033, 5.907939, 4.109696], [3.480541, 3.571954, 3.548519], [1.730935, 4.356716, 12.904457], [3.475141, 5.887986, 11.820674], [5.213849, 7.44097, 11.259497], [5.214716, 5.093322, 10.425096], [3.476466, 6.68709, 9.601908], [3.476873, 4.341256, 8.861344], [5.216662, 5.891482, 8.084547], [3.47822, 7.457426, 7.284646], [3.478809, 5.118683, 6.507849], [5.218415, 6.661819, 5.767285], [5.219365, 4.366617, 4.944097], [5.204089, 1.976491, 14.00694], [6.943994, 3.524766, 14.529342], [5.203814, 5.067471, 15.390601], [5.202605, 2.766764, 16.230009], [6.94169, 4.294978, 16.908952], [3.462082, 1.99427, 17.748361], [5.229288, 2.046204, 0.839851], [6.969192, 3.594479, 1.362253], [6.963947, 1.214253, 2.464736], [5.220233, 2.018969, 4.109696], [5.219741, 7.460923, 3.548519], [3.470135, 8.245686, 12.904457], [5.214341, 1.999016, 11.820674], [6.953049, 3.552001, 11.259497], [6.953916, 1.204352, 10.425096], [5.215666, 2.798121, 9.601908], [5.216073, 8.230225, 8.861344], [6.955862, 2.002513, 8.084547], [5.21742, 3.568457, 7.284646], [5.218009, 1.229714, 6.507849], [6.957615, 2.772849, 5.767285], [6.958565, 0.477648, 4.944097], [6.943289, 5.86546, 14.00694], [1.726394, 7.413736, 14.529342], [6.943014, 8.956441, 15.390601], [6.941805, 6.655733, 16.230009], [1.72409, 8.183947, 16.908952], [5.201282, 5.88324, 17.748361], [6.968488, 5.935173, 0.839851], [1.751592, 7.483448, 1.362253], [1.746347, 5.103223, 2.464736], [6.959433, 5.907939, 4.109696], [6.958941, 3.571954, 3.548519], [5.209335, 4.356716, 12.904457], [6.953541, 5.887986, 11.820674], [1.735449, 7.44097, 11.259497], [1.736316, 5.093322, 10.425096], [6.954866, 6.68709, 9.601908], [6.955273, 4.341256, 8.861344], [1.738262, 5.891482, 8.084547], [6.95662, 7.457426, 7.284646], [6.957209, 5.118683, 6.507849], [1.740015, 6.661819, 5.767285], [1.740965, 4.366617, 4.944097]]}, "relaxed_by_dft_angstrom": {"symbols": ["Ni", "Ni", "Ni", "Ni", "Ni", "Ni", "Ni", "Ni", "Ni", "Ni", "Ni", "Ni", "Ni", "Ni", "Ni", "Ni", "Ni", "Ni", "Ni", "Ni", "Ni", "Ni", "Ni", "Ni", "Ni", "Ni", "Ni", "Ni", "Ni", "Ni", "Ni", "Ni", "Ni", "Ni", "Ni", "Ni", "Ni", "Ni", "Ni", "Ni", "Ni", "Ni", "Ni", "Ni", "Ni", "Ni", "Ni", "Ni", "Ni", "Ni", "Ni", "Ni", "Ni", "Ni", "Ni", "Ni", "Ni", "Ni", "Ni", "Ni", "Ni", "Ni", "Ni", "Ni", "Ni", "Ni", "Ni", "Ni", "Ni", "Ni", "Ni", "Ni", "Ni", "Ni", "Ni", "Ni", "Ni", "Ni", "Ni", "Ni", "Ni", "Ni", "Ni", "Ni", "Ni", "Ni", "Ni", "Ni"], "cell": [[6.9568, 0.0, 0.0], [0.0, 7.777939, 0.0], [-0.028987, 1.490772, 17.769768]], "positions": [[1.725985, 1.972552, 14.000252], [3.465675, 3.532944, 14.53777], [1.725301, 5.07047, 15.395501], [1.724402, 2.764962, 16.223142], [3.463093, 4.296779, 16.915819], [6.940594, 1.991271, 17.74346], [1.750807, 2.038026, 0.831423], [3.490496, 3.598417, 1.368941], [3.485881, 1.221099, 2.466996], [1.742325, 2.009432, 4.12137], [1.741879, 7.462393, 3.549347], [6.948201, 8.238841, 12.902197], [1.735403, 1.997546, 11.819846], [3.474157, 3.561537, 11.247823], [3.475233, 1.210341, 10.416541], [1.736974, 2.797215, 9.600503], [1.737571, 8.229402, 8.856808], [3.477402, 2.004237, 8.085435], [1.739079, 3.566733, 7.283758], [1.739711, 1.230537, 6.512385], [3.479508, 2.773755, 5.76869], [3.480449, 0.471659, 4.952652], [3.465185, 5.861522, 14.000252], [5.204875, 7.421913, 14.53777], [3.464501, 8.95944, 15.395501], [3.463602, 6.653932, 16.223142], [5.202293, 8.185749, 16.915819], [1.722994, 5.880241, 17.74346], [3.490007, 5.926995, 0.831423], [5.229696, 7.487387, 1.368941], [5.225081, 5.110068, 2.466996], [3.481525, 5.898402, 4.12137], [3.481079, 3.573424, 3.549347], [1.730601, 4.349871, 12.902197], [3.474603, 5.886515, 11.819846], [5.213357, 7.450507, 11.247823], [5.214433, 5.09931, 10.416541], [3.476174, 6.686184, 9.600503], [3.476771, 4.340433, 8.856808], [5.216602, 5.893207, 8.085435], [3.478279, 7.455702, 7.283758], [3.478911, 5.119506, 6.512385], [5.218708, 6.662724, 5.76869], [5.219649, 4.360629, 4.952652], [5.204385, 1.972552, 14.000252], [6.944075, 3.532944, 14.53777], [5.203701, 5.07047, 15.395501], [5.202802, 2.764962, 16.223142], [6.941493, 4.296779, 16.915819], [3.462194, 1.991271, 17.74346], [5.229207, 2.038026, 0.831423], [6.968896, 3.598417, 1.368941], [6.964281, 1.221099, 2.466996], [5.220725, 2.009432, 4.12137], [5.220279, 7.462393, 3.549347], [3.469801, 8.238841, 12.902197], [5.213803, 1.997546, 11.819846], [6.952557, 3.561537, 11.247823], [6.953633, 1.210341, 10.416541], [5.215374, 2.797215, 9.600503], [5.215971, 8.229402, 8.856808], [6.955802, 2.004237, 8.085435], [5.217479, 3.566733, 7.283758], [5.218111, 1.230537, 6.512385], [6.957908, 2.773755, 5.76869], [6.958849, 0.471659, 4.952652], [6.943585, 5.861522, 14.000252], [1.726475, 7.421913, 14.53777], [6.942901, 8.95944, 15.395501], [6.942002, 6.653932, 16.223142], [1.723893, 8.185749, 16.915819], [5.201394, 5.880241, 17.74346], [6.968407, 5.926995, 0.831423], [1.751296, 7.487387, 1.368941], [1.746681, 5.110068, 2.466996], [6.959925, 5.898402, 4.12137], [6.959479, 3.573424, 3.549347], [5.209001, 4.349871, 12.902197], [6.953003, 5.886515, 11.819846], [1.734957, 7.450507, 11.247823], [1.736033, 5.09931, 10.416541], [6.954574, 6.686184, 9.600503], [6.955171, 4.340433, 8.856808], [1.738202, 5.893207, 8.085435], [6.956679, 7.455702, 7.283758], [6.957311, 5.119506, 6.512385], [1.740308, 6.662724, 5.76869], [1.741249, 4.360629, 4.952652]]}}, {"cell": "Σ5(210) tilt boundary with one B", "site": "interstitial, 9 neighbours at 2.00–2.42 Å and the next at 2.87", "energy_from_the_grain_eV": -1.661, "dft_version": "0.2.0", "k_mesh": [5, 4, 2], "energy_eV": -514533.2007856499, "stress_GPa": [[1.9406, 0.0004, -0.1391], [0.0004, 2.7592, -0.0872], [-0.1391, -0.0872, -1.5585]], "total_site_moment_bohr_magnetons": 70.22, "start_made_by": "relaxation in the learned potential PET-OMat", "start_angstrom": {"symbols": ["Ni", "Ni", "Ni", "Ni", "Ni", "Ni", "Ni", "Ni", "Ni", "Ni", "Ni", "Ni", "Ni", "Ni", "Ni", "Ni", "Ni", "Ni", "Ni", "Ni", "Ni", "Ni", "Ni", "Ni", "Ni", "Ni", "Ni", "Ni", "Ni", "Ni", "Ni", "Ni", "Ni", "Ni", "Ni", "Ni", "Ni", "Ni", "Ni", "Ni", "Ni", "Ni", "Ni", "Ni", "Ni", "Ni", "Ni", "Ni", "Ni", "Ni", "Ni", "Ni", "Ni", "Ni", "Ni", "Ni", "Ni", "Ni", "Ni", "Ni", "Ni", "Ni", "Ni", "Ni", "Ni", "Ni", "Ni", "Ni", "Ni", "Ni", "Ni", "Ni", "Ni", "Ni", "Ni", "Ni", "Ni", "Ni", "Ni", "Ni", "Ni", "Ni", "Ni", "Ni", "Ni", "Ni", "Ni", "Ni", "B"], "cell": [[6.9568, 0.0, 0.0], [0.0, 7.777939, 0.0], [-0.028987, 1.490772, 17.769768]], "positions": [[1.727652, 1.955263, 14.000701], [3.450715, 3.530892, 14.552034], [1.727835, 5.075047, 15.415604], [1.726849, 2.767428, 16.230364], [3.461654, 4.298582, 16.933274], [6.94428, 1.998728, 17.760488], [1.752857, 2.046098, 0.843601], [3.492569, 3.60595, 1.380231], [3.486064, 1.229033, 2.476209], [1.743483, 2.014581, 4.122784], [1.742453, 7.4656, 3.555265], [6.898245, 8.197649, 12.910433], [1.737048, 1.976503, 11.830386], [3.461034, 3.550204, 11.245627], [3.473841, 1.212588, 10.407115], [1.738139, 2.791273, 9.603144], [1.738777, 8.229134, 8.85005], [3.476884, 2.002887, 8.079907], [1.740283, 3.565114, 7.283325], [1.740839, 1.232691, 6.508873], [3.479975, 2.776598, 5.769801], [3.479218, 0.476146, 4.953248], [3.487443, 5.870236, 14.022549], [5.207447, 7.454368, 14.6363], [3.464926, 8.970298, 15.416975], [3.45983, 6.659751, 16.253635], [5.20442, 8.19748, 16.965526], [1.725446, 5.887954, 17.762817], [3.492479, 5.937373, 0.854899], [5.231566, 7.505713, 1.393863], [5.226487, 5.11383, 2.479272], [3.482745, 5.902539, 4.124687], [3.481319, 3.578309, 3.556646], [1.732112, 4.388829, 12.907771], [3.489166, 5.883067, 11.806085], [5.21474, 7.470003, 11.168518], [5.215928, 5.07619, 10.385696], [3.467944, 6.683264, 9.582374], [3.476533, 4.334346, 8.849839], [5.217878, 5.892992, 8.080692], [3.477755, 7.456832, 7.276823], [3.480189, 5.120025, 6.510631], [5.219812, 6.663596, 5.771785], [5.220773, 4.363495, 4.956008], [5.205691, 1.997807, 14.009746], [6.962896, 3.530745, 14.551809], [5.205625, 5.05496, 15.439182], [5.205029, 2.763986, 16.238803], [6.947636, 4.298607, 16.932977], [3.463134, 1.998699, 17.760455], [5.231292, 2.048449, 0.841503], [6.970852, 3.605983, 1.380111], [6.967246, 1.229431, 2.476188], [5.221833, 2.015473, 4.120726], [5.220951, 7.466826, 3.563646], [3.524687, 8.195529, 12.909036], [5.215149, 2.01058, 11.820711], [6.968809, 3.550642, 11.246], [6.958184, 1.212747, 10.407484], [5.21676, 2.786787, 9.597659], [5.21745, 8.233751, 8.822086], [6.958861, 2.002826, 8.079836], [5.21856, 3.566454, 7.284628], [5.219318, 1.235702, 6.497153], [6.959617, 2.776656, 5.769766], [6.962302, 0.476178, 4.953306], [6.926698, 5.869959, 14.023792], [1.72887, 7.418709, 14.554047], [6.946502, 8.970709, 15.417312], [6.950582, 6.659698, 16.254147], [1.726187, 8.193324, 16.932587], [5.20369, 5.888473, 17.76221], [6.969905, 5.937364, 0.855296], [1.753242, 7.497581, 1.38004], [1.748288, 5.113473, 2.478955], [6.960851, 5.902477, 4.124585], [6.960656, 3.578277, 3.556532], [5.210874, 4.347516, 12.908793], [6.939409, 5.883975, 11.807818], [1.736185, 7.441449, 11.245577], [1.736753, 5.092928, 10.403926], [6.965108, 6.683071, 9.583111], [6.957786, 4.334233, 8.849341], [1.739354, 5.889631, 8.077878], [6.959597, 7.456681, 7.276933], [6.958309, 5.119981, 6.510498], [1.741376, 6.663647, 5.768213], [1.742377, 4.363573, 4.956417], [5.210122, 6.441692, 12.90224]]}, "relaxed_by_dft_angstrom": {"symbols": ["Ni", "Ni", "Ni", "Ni", "Ni", "Ni", "Ni", "Ni", "Ni", "Ni", "Ni", "Ni", "Ni", "Ni", "Ni", "Ni", "Ni", "Ni", "Ni", "Ni", "Ni", "Ni", "Ni", "Ni", "Ni", "Ni", "Ni", "Ni", "Ni", "Ni", "Ni", "Ni", "Ni", "Ni", "Ni", "Ni", "Ni", "Ni", "Ni", "Ni", "Ni", "Ni", "Ni", "Ni", "Ni", "Ni", "Ni", "Ni", "Ni", "Ni", "Ni", "Ni", "Ni", "Ni", "Ni", "Ni", "Ni", "Ni", "Ni", "Ni", "Ni", "Ni", "Ni", "Ni", "Ni", "Ni", "Ni", "Ni", "Ni", "Ni", "Ni", "Ni", "Ni", "Ni", "Ni", "Ni", "Ni", "Ni", "Ni", "Ni", "Ni", "Ni", "Ni", "Ni", "Ni", "Ni", "Ni", "Ni", "B"], "cell": [[6.9568, 0.0, 0.0], [0.0, 7.777939, 0.0], [-0.028987, 1.490772, 17.769768]], "positions": [[1.727444, 1.953629, 14.001415], [3.449652, 3.525467, 14.550859], [1.727833, 5.074314, 15.417818], [1.726347, 2.76765, 16.230411], [3.461235, 4.300397, 16.929528], [6.943598, 2.000314, 17.760725], [1.752676, 2.045742, 0.844039], [3.491558, 3.603553, 1.379192], [3.485084, 1.228645, 2.475948], [1.743769, 2.016397, 4.12162], [1.743264, 7.466663, 3.555645], [6.897541, 8.198986, 12.910262], [1.737181, 1.972124, 11.830738], [3.458801, 3.543975, 11.246585], [3.474326, 1.210611, 10.406534], [1.738264, 2.789819, 9.604153], [1.738932, 8.230156, 8.848175], [3.477806, 2.004168, 8.079904], [1.740366, 3.565784, 7.283821], [1.74108, 1.232924, 6.508661], [3.480732, 2.777581, 5.769109], [3.480177, 0.478118, 4.952304], [3.483119, 5.86801, 14.025067], [5.206673, 7.447729, 14.638322], [3.464288, 8.969937, 15.418304], [3.457984, 6.661292, 16.254953], [5.20398, 8.197109, 16.961531], [1.724924, 5.88953, 17.762812], [3.492413, 5.938034, 0.857917], [5.231481, 7.504349, 1.391067], [5.226651, 5.111612, 2.477813], [3.48296, 5.904622, 4.123071], [3.481887, 3.579654, 3.55592], [1.732334, 4.384922, 12.90847], [3.487573, 5.879294, 11.804942], [5.214723, 7.465083, 11.167462], [5.21601, 5.076476, 10.38518], [3.46801, 6.684561, 9.58281], [3.476165, 4.335414, 8.85291], [5.217922, 5.892898, 8.079709], [3.478854, 7.457941, 7.276401], [3.480073, 5.120093, 6.510449], [5.220059, 6.665079, 5.770866], [5.220992, 4.365497, 4.954951], [5.206068, 1.99779, 14.010216], [6.963646, 3.525407, 14.5508], [5.205375, 5.057069, 15.439241], [5.204591, 2.766727, 16.239843], [6.947358, 4.300507, 16.929207], [3.462811, 2.000189, 17.760736], [5.231041, 2.048553, 0.843983], [6.971605, 3.603529, 1.379064], [6.968395, 1.228761, 2.475907], [5.2222, 2.017417, 4.119144], [5.221574, 7.466701, 3.561036], [3.523724, 8.199165, 12.909316], [5.215472, 2.011577, 11.823055], [6.971037, 3.544017, 11.246604], [6.957463, 1.21039, 10.406848], [5.216816, 2.788582, 9.598661], [5.21746, 8.233804, 8.823818], [6.958108, 2.00408, 8.079897], [5.218798, 3.567849, 7.284435], [5.219511, 1.236397, 6.497043], [6.959397, 2.777572, 5.769048], [6.96186, 0.478086, 4.95228], [6.930467, 5.867434, 14.026314], [1.728412, 7.416649, 14.560609], [6.946718, 8.970133, 15.418636], [6.951339, 6.661262, 16.255396], [1.725761, 8.194423, 16.934187], [5.203221, 5.889122, 17.764341], [6.969437, 5.938069, 0.85807], [1.753081, 7.496809, 1.380084], [1.748277, 5.112444, 2.478555], [6.961286, 5.904646, 4.123023], [6.961476, 3.579675, 3.555842], [5.210629, 4.348471, 12.909497], [6.941782, 5.879756, 11.806114], [1.736322, 7.437378, 11.23917], [1.73682, 5.091806, 10.40306], [6.965376, 6.684601, 9.583186], [6.958263, 4.335353, 8.852646], [1.739479, 5.891145, 8.078769], [6.958835, 7.457914, 7.276489], [6.958778, 5.120113, 6.510368], [1.741646, 6.664939, 5.768477], [1.742608, 4.365503, 4.956342], [5.211174, 6.457749, 12.901189]]}}, {"cell": "Σ5(210) tilt boundary with one B", "site": "in place of one Ni, 0.5 Å from site 1, with like sites only 2.18 Å apart, 9 neighbours at 2.09–2.25 Å and the next at 3.06", "energy_from_the_grain_eV": -1.372, "dft_version": "0.2.0", "k_mesh": [5, 4, 2], "energy_eV": -508687.51480678504, "stress_GPa": [[3.1618, 0.0109, -0.1258], [0.0109, 4.5308, 1.6023], [-0.1258, 1.6023, 2.7795]], "total_site_moment_bohr_magnetons": 69.4, "start_made_by": "relaxation in the learned potential PET-OMat", "start_angstrom": {"symbols": ["Ni", "Ni", "Ni", "Ni", "Ni", "Ni", "Ni", "Ni", "Ni", "Ni", "Ni", "Ni", "Ni", "Ni", "Ni", "Ni", "Ni", "Ni", "Ni", "Ni", "Ni", "Ni", "Ni", "Ni", "Ni", "Ni", "Ni", "Ni", "Ni", "Ni", "Ni", "Ni", "Ni", "Ni", "Ni", "Ni", "Ni", "Ni", "Ni", "Ni", "Ni", "Ni", "Ni", "Ni", "Ni", "Ni", "Ni", "Ni", "Ni", "Ni", "Ni", "B", "Ni", "Ni", "Ni", "Ni", "Ni", "Ni", "Ni", "Ni", "Ni", "Ni", "Ni", "Ni", "Ni", "Ni", "Ni", "Ni", "Ni", "Ni", "Ni", "Ni", "Ni", "Ni", "Ni", "Ni", "Ni", "Ni", "Ni", "Ni", "Ni", "Ni", "Ni", "Ni", "Ni", "Ni", "Ni", "Ni"], "cell": [[6.9568, 0.0, 0.0], [0.0, 7.777939, 0.0], [-0.028987, 1.490772, 17.769768]], "positions": [[1.718229, 2.17673, 14.018952], [3.466004, 3.724612, 14.567], [1.699174, 5.282365, 15.437795], [1.699045, 3.000737, 16.28871], [3.464744, 4.532566, 16.872213], [6.938388, 2.208414, 17.777959], [1.406359, 2.452024, 1.302072], [3.487712, 3.661908, 1.281356], [3.488488, 1.20611, 2.45818], [1.725369, 1.800441, 4.069191], [1.78244, 7.186163, 3.440806], [6.949527, 8.314394, 12.923657], [1.735183, 1.937348, 11.827486], [3.475095, 3.501462, 11.270816], [3.475854, 1.132597, 10.410029], [1.737708, 2.697603, 9.589366], [1.738424, 8.114694, 8.838059], [3.47804, 1.874206, 8.054402], [1.733964, 3.416513, 7.24235], [1.737785, 1.069054, 6.468353], [3.479745, 2.600857, 5.7184], [3.479948, 0.279963, 4.898183], [3.46398, 6.049557, 14.027458], [5.196065, 7.62058, 14.594928], [3.464179, 9.184058, 15.438787], [3.463003, 6.873342, 16.283803], [5.191473, 8.400192, 16.960995], [1.668184, 6.09395, 17.808797], [3.485329, 6.086486, 1.009732], [5.178797, 7.779358, 1.311015], [5.247924, 4.896883, 2.447681], [3.481347, 5.668627, 4.103823], [3.482142, 3.369399, 3.482513], [1.723002, 4.42287, 12.917806], [3.47499, 5.827906, 11.83333], [5.215495, 7.390611, 11.266572], [5.21142, 5.019234, 10.410149], [3.476751, 6.587687, 9.59475], [3.477439, 4.221572, 8.836853], [5.21395, 5.759516, 8.060829], [3.478601, 7.30574, 7.252227], [3.479261, 4.94415, 6.47011], [5.212386, 6.480834, 5.720562], [5.25919, 4.151569, 4.877975], [5.210894, 2.175762, 14.018189], [6.944028, 3.740334, 14.613568], [5.229571, 5.283021, 15.436659], [5.228061, 3.000529, 16.285974], [6.940496, 4.545416, 17.080164], [3.463554, 2.330594, 17.76575], [5.565113, 2.446901, 1.290921], [6.96355, 4.065318, 1.250042], [6.96161, 0.86957, 2.578132], [5.239019, 1.801123, 4.073017], [5.178879, 7.189257, 3.443646], [3.47081, 8.307819, 12.919516], [5.214451, 1.93726, 11.826967], [6.953514, 3.499416, 11.260117], [6.954421, 1.133738, 10.403951], [5.215875, 2.697598, 9.58904], [5.216335, 8.114619, 8.837939], [6.956527, 1.87673, 8.042175], [5.223854, 3.416512, 7.241867], [5.221068, 1.06879, 6.46859], [6.959115, 2.605356, 5.667627], [6.95967, 0.243137, 4.925851], [6.943485, 6.068846, 14.003412], [1.73545, 7.621273, 14.595599], [6.942953, 9.167445, 15.433154], [6.94213, 6.886798, 16.259792], [1.735031, 8.400959, 16.963274], [5.254881, 6.09604, 17.809271], [6.969398, 6.134052, 1.088694], [1.797383, 7.788913, 1.310987], [1.721015, 4.891159, 2.448541], [6.959685, 5.691149, 4.068927], [6.958958, 3.325282, 3.212963], [5.218935, 4.422635, 12.91796], [6.95316, 5.822536, 11.81796], [1.734743, 7.390572, 11.266826], [1.740473, 5.019336, 10.410174], [6.955135, 6.586696, 9.591943], [6.95579, 4.224829, 8.837804], [1.742032, 5.759541, 8.060765], [6.957258, 7.301188, 7.257254], [6.957882, 4.955683, 6.472763], [1.747453, 6.48081, 5.71992], [1.702445, 4.150935, 4.878174]]}, "relaxed_by_dft_angstrom": {"symbols": ["Ni", "Ni", "Ni", "Ni", "Ni", "Ni", "Ni", "Ni", "Ni", "Ni", "Ni", "Ni", "Ni", "Ni", "Ni", "Ni", "Ni", "Ni", "Ni", "Ni", "Ni", "Ni", "Ni", "Ni", "Ni", "Ni", "Ni", "Ni", "Ni", "Ni", "Ni", "Ni", "Ni", "Ni", "Ni", "Ni", "Ni", "Ni", "Ni", "Ni", "Ni", "Ni", "Ni", "Ni", "Ni", "Ni", "Ni", "Ni", "Ni", "Ni", "Ni", "B", "Ni", "Ni", "Ni", "Ni", "Ni", "Ni", "Ni", "Ni", "Ni", "Ni", "Ni", "Ni", "Ni", "Ni", "Ni", "Ni", "Ni", "Ni", "Ni", "Ni", "Ni", "Ni", "Ni", "Ni", "Ni", "Ni", "Ni", "Ni", "Ni", "Ni", "Ni", "Ni", "Ni", "Ni", "Ni", "Ni"], "cell": [[6.9568, 0.0, 0.0], [0.0, 7.777939, 0.0], [-0.028987, 1.490772, 17.769768]], "positions": [[1.719534, 2.16262, 14.025161], [3.466354, 3.709336, 14.570803], [1.704241, 5.273735, 15.436823], [1.707124, 2.998542, 16.289428], [3.464831, 4.526203, 16.878213], [6.940241, 2.2198, 17.781496], [1.418198, 2.464171, 1.319819], [3.488926, 3.690416, 1.279508], [3.488037, 1.189561, 2.460052], [1.732493, 1.809313, 4.07086], [1.767336, 7.188719, 3.440975], [6.949221, 8.30848, 12.928244], [1.73332, 1.946095, 11.82974], [3.474262, 3.508953, 11.270066], [3.475166, 1.135467, 10.41153], [1.73711, 2.697671, 9.58733], [1.737576, 8.116048, 8.836002], [3.477459, 1.874589, 8.052581], [1.735935, 3.418022, 7.239573], [1.736889, 1.067165, 6.460889], [3.479442, 2.599248, 5.718055], [3.480023, 0.278464, 4.885978], [3.465339, 6.041918, 14.028162], [5.195362, 7.604983, 14.601585], [3.464812, 9.177289, 15.447926], [3.463665, 6.875151, 16.28757], [5.196042, 8.398057, 16.965451], [1.674491, 6.096622, 17.805642], [3.487906, 6.094009, 1.018243], [5.183696, 7.781547, 1.309344], [5.257098, 4.890475, 2.447644], [3.481372, 5.682958, 4.082377], [3.48102, 3.365425, 3.478588], [1.722739, 4.416328, 12.919582], [3.47414, 5.832873, 11.831818], [5.213881, 7.399066, 11.267457], [5.211923, 5.022632, 10.410284], [3.476256, 6.587971, 9.590739], [3.476841, 4.223615, 8.832993], [5.2134, 5.761923, 8.057185], [3.478253, 7.308295, 7.248342], [3.478934, 4.945846, 6.460396], [5.211131, 6.478628, 5.715977], [5.252962, 4.154031, 4.871699], [5.211134, 2.162403, 14.025028], [6.94436, 3.725421, 14.61725], [5.225857, 5.27409, 15.436381], [5.221012, 2.998617, 16.289059], [6.942024, 4.534654, 17.074089], [3.462617, 2.334004, 17.786364], [5.55578, 2.460278, 1.306913], [6.966418, 4.057855, 1.246152], [6.962382, 0.877046, 2.582616], [5.231293, 1.80988, 4.073629], [5.194048, 7.191505, 3.442506], [3.47049, 8.305242, 12.921924], [5.215113, 1.94602, 11.82964], [6.952648, 3.508525, 11.258468], [6.95357, 1.13658, 10.404319], [5.215342, 2.697719, 9.587259], [5.216087, 8.116058, 8.836026], [6.956, 1.878455, 8.039953], [5.220802, 3.418032, 7.239431], [5.221185, 1.067096, 6.461373], [6.958495, 2.606015, 5.66962], [6.959167, 0.250871, 4.916952], [6.944039, 6.054455, 14.01198], [1.736804, 7.605157, 14.602451], [6.943228, 9.163731, 15.43802], [6.942472, 6.882524, 16.266302], [1.731425, 8.39847, 16.966874], [5.249636, 6.097429, 17.806171], [6.96865, 6.141325, 1.063467], [1.79467, 7.786538, 1.310024], [1.712315, 4.886542, 2.447669], [6.959271, 5.693665, 4.072606], [6.959206, 3.320344, 3.224336], [5.218667, 4.416274, 12.919427], [6.952703, 5.832244, 11.821667], [1.734641, 7.399157, 11.267219], [1.73837, 5.022595, 10.410239], [6.954582, 6.586059, 9.589615], [6.955201, 4.227068, 8.832672], [1.741495, 5.76194, 8.057242], [6.956748, 7.301599, 7.253756], [6.95741, 4.95204, 6.465397], [1.747917, 6.478574, 5.715745], [1.70797, 4.154001, 4.871932]]}}, {"cell": "Σ5(210) tilt boundary with one B", "site": "in place of one Ni, 0.4 Å from site 1, with like sites only 2.18 Å apart, 9 neighbours at 2.08–2.28 Å and the next at 3.08", "energy_from_the_grain_eV": -1.188, "dft_version": "0.2.0", "k_mesh": [5, 4, 2], "energy_eV": -508687.34526607074, "stress_GPa": [[3.2389, -0.0075, -0.1237], [-0.0075, 4.2794, -1.6357], [-0.1237, -1.6357, 2.5671]], "total_site_moment_bohr_magnetons": 69.54, "start_made_by": "relaxation in the learned potential PET-OMat", "start_angstrom": {"symbols": ["Ni", "Ni", "Ni", "Ni", "Ni", "Ni", "Ni", "Ni", "Ni", "Ni", "Ni", "Ni", "Ni", "Ni", "Ni", "Ni", "Ni", "Ni", "Ni", "Ni", "Ni", "Ni", "Ni", "Ni", "Ni", "Ni", "Ni", "Ni", "Ni", "Ni", "Ni", "Ni", "Ni", "Ni", "Ni", "Ni", "Ni", "Ni", "Ni", "Ni", "Ni", "Ni", "Ni", "Ni", "Ni", "Ni", "Ni", "Ni", "Ni", "Ni", "Ni", "Ni", "Ni", "Ni", "Ni", "Ni", "Ni", "Ni", "Ni", "Ni", "Ni", "Ni", "Ni", "Ni", "Ni", "Ni", "Ni", "Ni", "Ni", "Ni", "Ni", "Ni", "Ni", "Ni", "Ni", "Ni", "Ni", "Ni", "B", "Ni", "Ni", "Ni", "Ni", "Ni", "Ni", "Ni", "Ni", "Ni"], "cell": [[6.9568, 0.0, 0.0], [0.0, 7.777939, 0.0], [-0.028987, 1.490772, 17.769768]], "positions": [[1.766358, 2.266355, 13.925128], [3.466399, 3.791506, 14.528636], [1.682759, 5.306679, 15.313998], [1.733992, 2.982309, 16.194554], [3.464113, 4.508499, 16.878307], [6.941148, 2.183884, 17.725856], [1.758564, 2.203313, 0.84486], [3.490544, 3.779772, 1.337189], [3.48676, 1.223793, 2.467121], [1.741024, 1.91302, 4.151754], [1.738052, 7.368375, 3.534123], [6.9471, 8.622628, 13.022512], [1.780647, 1.768256, 11.7754], [3.473048, 3.442578, 11.353106], [3.4737, 0.948581, 10.441795], [1.741581, 2.64159, 9.640467], [1.720534, 8.055217, 8.919735], [3.47734, 1.845769, 8.125782], [1.74546, 3.428787, 7.312841], [1.739432, 1.100507, 6.545278], [3.479334, 2.660415, 5.78193], [3.480078, 0.364503, 4.962354], [3.465401, 6.097585, 13.940624], [5.227348, 7.656053, 14.496464], [3.465257, 9.176814, 15.357253], [3.464517, 6.857756, 16.179078], [5.209607, 8.378607, 16.880363], [1.715184, 6.058187, 17.694412], [3.490603, 6.091189, 0.816078], [5.23398, 7.644529, 1.346652], [5.230903, 5.132688, 2.452061], [3.481119, 5.801732, 4.142333], [3.480016, 3.473187, 3.521828], [1.70447, 4.555143, 12.870495], [3.472795, 5.831534, 11.7478], [5.540653, 7.080974, 11.722372], [5.269673, 4.948861, 10.466036], [3.476935, 6.515147, 9.584984], [3.476602, 4.182807, 8.903007], [5.233747, 5.747152, 8.120636], [3.478049, 7.322434, 7.307561], [3.478609, 4.996391, 6.544487], [5.218401, 6.54925, 5.782623], [5.214777, 4.25376, 4.959459], [5.164851, 2.264431, 13.923931], [6.944353, 3.76869, 14.495611], [5.247592, 5.306948, 15.313332], [5.194882, 2.982117, 16.193743], [6.942111, 4.494973, 16.882048], [3.462995, 2.173367, 17.720491], [5.222705, 2.20307, 0.844563], [6.968626, 3.762429, 1.342833], [6.964464, 1.235058, 2.469272], [5.221364, 1.913017, 4.152341], [5.22209, 7.368482, 3.534039], [3.470732, 8.274648, 12.893589], [5.164455, 1.768343, 11.77358], [6.951536, 3.40615, 11.436948], [6.953632, 1.038882, 10.456157], [5.210706, 2.641948, 9.639967], [5.232399, 8.055675, 8.920286], [6.955809, 1.85181, 8.118627], [5.210848, 3.428953, 7.312661], [5.217874, 1.10044, 6.545537], [6.957635, 2.662231, 5.786821], [6.958426, 0.362402, 4.973396], [6.946115, 6.139024, 13.630858], [1.706445, 7.657218, 14.496168], [6.943489, 9.220827, 15.383009], [6.943381, 6.852042, 16.111031], [1.718593, 8.378708, 16.880538], [5.210665, 6.058323, 17.69412], [6.969407, 6.082649, 0.794813], [1.747011, 7.644913, 1.3468], [1.742208, 5.132811, 2.451773], [6.959511, 5.801393, 4.150043], [6.958534, 3.479986, 3.530812], [5.234309, 4.552693, 12.870487], [6.949717, 5.465093, 11.676309], [1.403389, 7.079392, 11.729471], [1.679657, 4.949221, 10.466406], [6.954137, 6.503427, 9.741173], [6.954909, 4.168043, 8.880964], [1.721156, 5.746895, 8.12134], [6.956307, 7.310612, 7.32982], [6.95719, 4.992036, 6.534421], [1.740027, 6.549238, 5.782828], [1.745411, 4.253617, 4.959586]]}, "relaxed_by_dft_angstrom": {"symbols": ["Ni", "Ni", "Ni", "Ni", "Ni", "Ni", "Ni", "Ni", "Ni", "Ni", "Ni", "Ni", "Ni", "Ni", "Ni", "Ni", "Ni", "Ni", "Ni", "Ni", "Ni", "Ni", "Ni", "Ni", "Ni", "Ni", "Ni", "Ni", "Ni", "Ni", "Ni", "Ni", "Ni", "Ni", "Ni", "Ni", "Ni", "Ni", "Ni", "Ni", "Ni", "Ni", "Ni", "Ni", "Ni", "Ni", "Ni", "Ni", "Ni", "Ni", "Ni", "Ni", "Ni", "Ni", "Ni", "Ni", "Ni", "Ni", "Ni", "Ni", "Ni", "Ni", "Ni", "Ni", "Ni", "Ni", "Ni", "Ni", "Ni", "Ni", "Ni", "Ni", "Ni", "Ni", "Ni", "Ni", "Ni", "Ni", "B", "Ni", "Ni", "Ni", "Ni", "Ni", "Ni", "Ni", "Ni", "Ni"], "cell": [[6.9568, 0.0, 0.0], [0.0, 7.777939, 0.0], [-0.028987, 1.490772, 17.769768]], "positions": [[1.75047, 2.257669, 13.932797], [3.465668, 3.774814, 14.502866], [1.688903, 5.302754, 15.308736], [1.733046, 2.982755, 16.191919], [3.463273, 4.503981, 16.865577], [6.940754, 2.175359, 17.725544], [1.755634, 2.188242, 0.836892], [3.490279, 3.757892, 1.338368], [3.486727, 1.235774, 2.465352], [1.74171, 1.928085, 4.153024], [1.738693, 7.382878, 3.538287], [6.946409, 8.603943, 13.030392], [1.768616, 1.778772, 11.778547], [3.471963, 3.432332, 11.356626], [3.475868, 0.945843, 10.472825], [1.742365, 2.642824, 9.642234], [1.728477, 8.059031, 8.921424], [3.477479, 1.846942, 8.134242], [1.747039, 3.433065, 7.316005], [1.739426, 1.103035, 6.548441], [3.479459, 2.662379, 5.785581], [3.480366, 0.373062, 4.964642], [3.465302, 6.10261, 13.935089], [5.217776, 7.64313, 14.500132], [3.464213, 9.176986, 15.351695], [3.463704, 6.857054, 16.178943], [5.208667, 8.377452, 16.874767], [1.718057, 6.051049, 17.694755], [3.490392, 6.075297, 0.814986], [5.232227, 7.631267, 1.347743], [5.229426, 5.138272, 2.451581], [3.481431, 5.818597, 4.143781], [3.480908, 3.489863, 3.529202], [1.688947, 4.548268, 12.866744], [3.473458, 5.79523, 11.749715], [5.516471, 7.082279, 11.716746], [5.261874, 4.946993, 10.461384], [3.477894, 6.523874, 9.593733], [3.476692, 4.184679, 8.902554], [5.23043, 5.749892, 8.121372], [3.478427, 7.323928, 7.310393], [3.479012, 4.998838, 6.540673], [5.219342, 6.552783, 5.784983], [5.216879, 4.261757, 4.960898], [5.179879, 2.255004, 13.934625], [6.943854, 3.76262, 14.503152], [5.240454, 5.30244, 15.30845], [5.194443, 2.982734, 16.192229], [6.941835, 4.498249, 16.873854], [3.462208, 2.165809, 17.719489], [5.224788, 2.188359, 0.836785], [6.968824, 3.7494, 1.342946], [6.964769, 1.241625, 2.469854], [5.221252, 1.927823, 4.153514], [5.222926, 7.38276, 3.538186], [3.471925, 8.309801, 12.904237], [5.178128, 1.78465, 11.778428], [6.953277, 3.405614, 11.381299], [6.953208, 1.029231, 10.456292], [5.210659, 2.643412, 9.641036], [5.225814, 8.059007, 8.920911], [6.956065, 1.853252, 8.122553], [5.209666, 3.433124, 7.315568], [5.218449, 1.10306, 6.54855], [6.958085, 2.665746, 5.789932], [6.958718, 0.370718, 4.975068], [6.942896, 6.143776, 13.634544], [1.714411, 7.643751, 14.497669], [6.943452, 9.207161, 15.379767], [6.942713, 6.849307, 16.11449], [1.718203, 8.377394, 16.874525], [5.206656, 6.05096, 17.69458], [6.968846, 6.068988, 0.794443], [1.74871, 7.631124, 1.347865], [1.743822, 5.138442, 2.451649], [6.959856, 5.817086, 4.149112], [6.959079, 3.493148, 3.534576], [5.248787, 4.542057, 12.866445], [6.950396, 5.474923, 11.669461], [1.424714, 7.076615, 11.730685], [1.688476, 4.948016, 10.460565], [6.955009, 6.511174, 9.741134], [6.955544, 4.173162, 8.881017], [1.725276, 5.750366, 8.12168], [6.956864, 7.315444, 7.335079], [6.957471, 4.997044, 6.537522], [1.739896, 6.552723, 5.785007], [1.743812, 4.26171, 4.960912]]}}, {"cell": "clean Σ9(221) tilt boundary", "dft_version": "0.2.0", "k_mesh": [5, 5, 2], "energy_eV": -561138.5082560682, "stress_GPa": [[1.4584, -0.0, 0.0], [-0.0, -0.1694, -0.0], [0.0, -0.0, -0.5328]], "total_site_moment_bohr_magnetons": 76.3, "start_made_by": "relaxation in the learned potential PET-OMat", "start_angstrom": {"symbols": ["Ni", "Ni", "Ni", "Ni", "Ni", "Ni", "Ni", "Ni", "Ni", "Ni", "Ni", "Ni", "Ni", "Ni", "Ni", "Ni", "Ni", "Ni", "Ni", "Ni", "Ni", "Ni", "Ni", "Ni", "Ni", "Ni", "Ni", "Ni", "Ni", "Ni", "Ni", "Ni", "Ni", "Ni", "Ni", "Ni", "Ni", "Ni", "Ni", "Ni", "Ni", "Ni", "Ni", "Ni", "Ni", "Ni", "Ni", "Ni", "Ni", "Ni", "Ni", "Ni", "Ni", "Ni", "Ni", "Ni", "Ni", "Ni", "Ni", "Ni", "Ni", "Ni", "Ni", "Ni", "Ni", "Ni", "Ni", "Ni", "Ni", "Ni", "Ni", "Ni", "Ni", "Ni", "Ni", "Ni", "Ni", "Ni", "Ni", "Ni", "Ni", "Ni", "Ni", "Ni", "Ni", "Ni", "Ni", "Ni", "Ni", "Ni", "Ni", "Ni", "Ni", "Ni", "Ni", "Ni"], "cell": [[7.378801, -0.0, -0.0], [0.0, 7.378801, -0.0], [0.0, 0.0, 19.057389]], "positions": [[3.07473, 4.954453, 14.376013], [4.304531, 1.265053, 15.427289], [3.07473, 3.251976, 15.909833], [4.304531, 5.379614, 16.408877], [3.07473, 7.372618, 17.054974], [4.304531, 2.057032, 17.678856], [3.07473, 4.133414, 18.191449], [4.304531, 6.157367, 18.790021], [0.61513, 0.814702, 0.331964], [1.84493, 2.904012, 0.885254], [0.61513, 4.940148, 1.484586], [1.84493, 6.964101, 2.083158], [0.61513, 1.661682, 2.595752], [1.84493, 3.724896, 3.219634], [0.61513, 5.717901, 3.86573], [1.84493, 0.466738, 4.364774], [1.84493, 6.941376, 13.893469], [3.07473, 1.690213, 13.394425], [1.84493, 3.683218, 12.748328], [3.07473, 5.746432, 12.124446], [1.84493, 0.444014, 11.611853], [3.07473, 2.467966, 11.013281], [1.84493, 4.504102, 10.413949], [3.07473, 6.593412, 9.860659], [1.84493, 1.250748, 9.261327], [3.07473, 3.2747, 8.662755], [1.84493, 5.351082, 8.150161], [3.07473, 0.035496, 7.526279], [1.84493, 2.0285, 6.880183], [3.07473, 4.156139, 6.381139], [1.84493, 6.143061, 5.898594], [3.07473, 2.453661, 4.847318], [5.534331, 4.954453, 14.376013], [6.764131, 1.265053, 15.427289], [5.534331, 3.251976, 15.909833], [6.764131, 5.379614, 16.408877], [5.534331, 7.372618, 17.054974], [6.764131, 2.057032, 17.678856], [5.534331, 4.133414, 18.191449], [6.764131, 6.157367, 18.790021], [3.07473, 0.814702, 0.331964], [4.304531, 2.904012, 0.885254], [3.07473, 4.940148, 1.484586], [4.304531, 6.964101, 2.083158], [3.07473, 1.661682, 2.595752], [4.304531, 3.724896, 3.219634], [3.07473, 5.717901, 3.86573], [4.304531, 0.466738, 4.364774], [4.304531, 6.941376, 13.893469], [5.534331, 1.690213, 13.394425], [4.304531, 3.683218, 12.748328], [5.534331, 5.746432, 12.124446], [4.304531, 0.444014, 11.611853], [5.534331, 2.467966, 11.013281], [4.304531, 4.504102, 10.413949], [5.534331, 6.593412, 9.860659], [4.304531, 1.250748, 9.261327], [5.534331, 3.2747, 8.662755], [4.304531, 5.351082, 8.150161], [5.534331, 0.035496, 7.526279], [4.304531, 2.0285, 6.880183], [5.534331, 4.156139, 6.381139], [4.304531, 6.143061, 5.898594], [5.534331, 2.453661, 4.847318], [0.61513, 4.954453, 14.376013], [1.84493, 1.265053, 15.427289], [0.61513, 3.251976, 15.909833], [1.84493, 5.379614, 16.408877], [0.61513, 7.372618, 17.054974], [1.84493, 2.057032, 17.678856], [0.61513, 4.133414, 18.191449], [1.84493, 6.157367, 18.790021], [5.534331, 0.814702, 0.331964], [6.764131, 2.904012, 0.885254], [5.534331, 4.940148, 1.484586], [6.764131, 6.964101, 2.083158], [5.534331, 1.661682, 2.595752], [6.764131, 3.724896, 3.219634], [5.534331, 5.717901, 3.86573], [6.764131, 0.466738, 4.364774], [6.764131, 6.941376, 13.893469], [0.61513, 1.690213, 13.394425], [6.764131, 3.683218, 12.748328], [0.61513, 5.746432, 12.124446], [6.764131, 0.444014, 11.611853], [0.61513, 2.467966, 11.013281], [6.764131, 4.504102, 10.413949], [0.61513, 6.593412, 9.860659], [6.764131, 1.250748, 9.261327], [0.61513, 3.2747, 8.662755], [6.764131, 5.351082, 8.150161], [0.61513, 0.035496, 7.526279], [6.764131, 2.0285, 6.880183], [0.61513, 4.156139, 6.381139], [6.764131, 6.143061, 5.898594], [0.61513, 2.453661, 4.847318]]}, "relaxed_by_dft_angstrom": {"symbols": ["Ni", "Ni", "Ni", "Ni", "Ni", "Ni", "Ni", "Ni", "Ni", "Ni", "Ni", "Ni", "Ni", "Ni", "Ni", "Ni", "Ni", "Ni", "Ni", "Ni", "Ni", "Ni", "Ni", "Ni", "Ni", "Ni", "Ni", "Ni", "Ni", "Ni", "Ni", "Ni", "Ni", "Ni", "Ni", "Ni", "Ni", "Ni", "Ni", "Ni", "Ni", "Ni", "Ni", "Ni", "Ni", "Ni", "Ni", "Ni", "Ni", "Ni", "Ni", "Ni", "Ni", "Ni", "Ni", "Ni", "Ni", "Ni", "Ni", "Ni", "Ni", "Ni", "Ni", "Ni", "Ni", "Ni", "Ni", "Ni", "Ni", "Ni", "Ni", "Ni", "Ni", "Ni", "Ni", "Ni", "Ni", "Ni", "Ni", "Ni", "Ni", "Ni", "Ni", "Ni", "Ni", "Ni", "Ni", "Ni", "Ni", "Ni", "Ni", "Ni", "Ni", "Ni", "Ni", "Ni"], "cell": [[7.378801, 0.0, 0.0], [0.0, 7.378801, 0.0], [0.0, 0.0, 19.057389]], "positions": [[3.07473, 4.957067, 14.374823], [4.304531, 1.267666, 15.428479], [3.07473, 3.258985, 15.918489], [4.304531, 5.375549, 16.419784], [3.07473, 7.376169, 17.06123], [4.304531, 2.056796, 17.678115], [3.07473, 4.130511, 18.196071], [4.304531, 6.160526, 18.795124], [0.61513, 0.817953, 0.330651], [1.84493, 2.90076, 0.886568], [0.61513, 4.936989, 1.479484], [1.84493, 6.967003, 2.078536], [0.61513, 1.661918, 2.596492], [1.84493, 3.721346, 3.213377], [0.61513, 5.721965, 3.854824], [1.84493, 0.459728, 4.356119], [1.84493, 6.948386, 13.884813], [3.07473, 1.686149, 13.383518], [1.84493, 3.686769, 12.742072], [3.07473, 5.746197, 12.125187], [1.84493, 0.441111, 11.607231], [3.07473, 2.471125, 11.008178], [1.84493, 4.507354, 10.415262], [3.07473, 6.590161, 9.859345], [1.84493, 1.247589, 9.266429], [3.07473, 3.277603, 8.667377], [1.84493, 5.351318, 8.149421], [3.07473, 0.031945, 7.532536], [1.84493, 2.032565, 6.891089], [3.07473, 4.149129, 6.389794], [1.84493, 6.140448, 5.899784], [3.07473, 2.451047, 4.846129], [5.534331, 4.957067, 14.374823], [6.764131, 1.267666, 15.428479], [5.534331, 3.258985, 15.918489], [6.764131, 5.375549, 16.419784], [5.534331, 7.376169, 17.06123], [6.764131, 2.056796, 17.678115], [5.534331, 4.130511, 18.196071], [6.764131, 6.160526, 18.795124], [3.07473, 0.817953, 0.330651], [4.304531, 2.90076, 0.886568], [3.07473, 4.936989, 1.479484], [4.304531, 6.967003, 2.078536], [3.07473, 1.661918, 2.596492], [4.304531, 3.721346, 3.213377], [3.07473, 5.721965, 3.854824], [4.304531, 0.459728, 4.356119], [4.304531, 6.948386, 13.884813], [5.534331, 1.686149, 13.383518], [4.304531, 3.686769, 12.742072], [5.534331, 5.746197, 12.125187], [4.304531, 0.441111, 11.607231], [5.534331, 2.471125, 11.008178], [4.304531, 4.507354, 10.415262], [5.534331, 6.590161, 9.859345], [4.304531, 1.247589, 9.266429], [5.534331, 3.277603, 8.667377], [4.304531, 5.351318, 8.149421], [5.534331, 0.031945, 7.532536], [4.304531, 2.032565, 6.891089], [5.534331, 4.149129, 6.389794], [4.304531, 6.140448, 5.899784], [5.534331, 2.451047, 4.846129], [0.61513, 4.957067, 14.374823], [1.84493, 1.267666, 15.428479], [0.61513, 3.258985, 15.918489], [1.84493, 5.375549, 16.419784], [0.61513, 7.376169, 17.06123], [1.84493, 2.056796, 17.678115], [0.61513, 4.130511, 18.196071], [1.84493, 6.160526, 18.795124], [5.534331, 0.817953, 0.330651], [6.764131, 2.90076, 0.886568], [5.534331, 4.936989, 1.479484], [6.764131, 6.967003, 2.078536], [5.534331, 1.661918, 2.596492], [6.764131, 3.721346, 3.213377], [5.534331, 5.721965, 3.854824], [6.764131, 0.459728, 4.356119], [6.764131, 6.948386, 13.884813], [0.61513, 1.686149, 13.383518], [6.764131, 3.686769, 12.742072], [0.61513, 5.746197, 12.125187], [6.764131, 0.441111, 11.607231], [0.61513, 2.471125, 11.008178], [6.764131, 4.507354, 10.415262], [0.61513, 6.590161, 9.859345], [6.764131, 1.247589, 9.266429], [0.61513, 3.277603, 8.667377], [6.764131, 5.351318, 8.149421], [0.61513, 0.031945, 7.532536], [6.764131, 2.032565, 6.891089], [0.61513, 4.149129, 6.389794], [6.764131, 6.140448, 5.899784], [0.61513, 2.451047, 4.846129]]}}, {"cell": "Σ9(221) tilt boundary with one B", "site": "interstitial, with like sites only 2.46 Å apart, 8 neighbours at 1.94–2.19 Å and the next at 3.04", "energy_from_the_grain_eV": -1.634, "dft_version": "0.2.0", "k_mesh": [5, 5, 2], "energy_eV": -561296.2011195325, "stress_GPa": [[0.9597, -0.0, -0.0], [-0.0, -0.3863, 0.1054], [-0.0, 0.1054, -1.9165]], "total_site_moment_bohr_magnetons": 74.71, "start_made_by": "relaxation in the learned potential PET-OMat", "start_angstrom": {"symbols": ["Ni", "Ni", "Ni", "Ni", "Ni", "Ni", "Ni", "Ni", "Ni", "Ni", "Ni", "Ni", "Ni", "Ni", "Ni", "Ni", "Ni", "Ni", "Ni", "Ni", "Ni", "Ni", "Ni", "Ni", "Ni", "Ni", "Ni", "Ni", "Ni", "Ni", "Ni", "Ni", "Ni", "Ni", "Ni", "Ni", "Ni", "Ni", "Ni", "Ni", "Ni", "Ni", "Ni", "Ni", "Ni", "Ni", "Ni", "Ni", "Ni", "Ni", "Ni", "Ni", "Ni", "Ni", "Ni", "Ni", "Ni", "Ni", "Ni", "Ni", "Ni", "Ni", "Ni", "Ni", "Ni", "Ni", "Ni", "Ni", "Ni", "Ni", "Ni", "Ni", "Ni", "Ni", "Ni", "Ni", "Ni", "Ni", "Ni", "Ni", "Ni", "Ni", "Ni", "Ni", "Ni", "Ni", "Ni", "Ni", "Ni", "Ni", "Ni", "Ni", "Ni", "Ni", "Ni", "Ni", "B"], "cell": [[7.378801, 0.0, 0.0], [0.0, 7.378801, 0.0], [0.0, 0.0, 19.057389]], "positions": [[3.075204, 4.958887, 14.387955], [4.306161, 1.277397, 15.430911], [3.075204, 3.26266, 15.918731], [4.305803, 5.383083, 16.418581], [3.075204, 7.381972, 17.050863], [4.306614, 2.064082, 17.670929], [3.075204, 4.13723, 18.186722], [4.304864, 6.16463, 18.781072], [0.613656, 0.824237, 0.320795], [1.84237, 2.913207, 0.867835], [0.615045, 4.946743, 1.472006], [1.847132, 6.965255, 2.046002], [0.608578, 1.684199, 2.569907], [1.84296, 3.726314, 3.197279], [0.617281, 5.719691, 3.86983], [1.814196, 0.46484, 4.267245], [1.844622, 6.94869, 13.90517], [3.075204, 1.685373, 13.39589], [1.844413, 3.684512, 12.762364], [3.075204, 5.736148, 12.158713], [1.844314, 0.43818, 11.633112], [3.075204, 2.47214, 11.033679], [1.845571, 4.498081, 10.433371], [3.075204, 6.569788, 9.920797], [1.839627, 1.253559, 9.314525], [3.075204, 3.270934, 8.672537], [1.842619, 5.337496, 8.171973], [3.075204, 0.00889, 7.67095], [1.844448, 2.019398, 6.894027], [3.075204, 4.184124, 6.382657], [1.852851, 6.218989, 5.924219], [3.075204, 2.473007, 4.831693], [5.535648, 4.96299, 14.382435], [6.764605, 1.274374, 15.430865], [5.535636, 3.264684, 15.914598], [6.764605, 5.385165, 16.418901], [5.53538, 7.382083, 17.056679], [6.764605, 2.064119, 17.671671], [5.535246, 4.140145, 18.185509], [6.764605, 6.167815, 18.792542], [3.075204, 0.824108, 0.309497], [4.308039, 2.913207, 0.867835], [3.075204, 4.940145, 1.468002], [4.303276, 6.965255, 2.046002], [3.075204, 1.6822, 2.548118], [4.307449, 3.726314, 3.197279], [3.075204, 5.710995, 3.853874], [4.336213, 0.46484, 4.267245], [4.305787, 6.94869, 13.90517], [5.535801, 1.686068, 13.393727], [4.305995, 3.684512, 12.762364], [5.534146, 5.743581, 12.139167], [4.306095, 0.43818, 11.633112], [5.53654, 2.474365, 11.031089], [4.304838, 4.498081, 10.433371], [5.534418, 6.584584, 9.879748], [4.310782, 1.253559, 9.314525], [5.535998, 3.273918, 8.675956], [4.30779, 5.337496, 8.171973], [5.555159, 0.032407, 7.585885], [4.305961, 2.019398, 6.894027], [5.526694, 4.167156, 6.390569], [4.297558, 6.218989, 5.924219], [5.549801, 2.476105, 4.834423], [0.61476, 4.96299, 14.382435], [1.844248, 1.277397, 15.430911], [0.614773, 3.264684, 15.914598], [1.844606, 5.383083, 16.418581], [0.615029, 7.382083, 17.056679], [1.843795, 2.064082, 17.670929], [0.615163, 4.140145, 18.185509], [1.845545, 6.16463, 18.781072], [5.536753, 0.824237, 0.320795], [6.764605, 2.917979, 0.865686], [5.535364, 4.946743, 1.472006], [6.764605, 6.972645, 2.08311], [5.541831, 1.684199, 2.569907], [6.764605, 3.736142, 3.197946], [5.533128, 5.719691, 3.86983], [6.764605, 0.470845, 4.347342], [6.764605, 6.949944, 13.896911], [0.614608, 1.686068, 13.393727], [6.764605, 3.687566, 12.76058], [0.616262, 5.743581, 12.139167], [6.764605, 0.438509, 11.623355], [0.613869, 2.474365, 11.031089], [6.764605, 4.506177, 10.432454], [0.615991, 6.584584, 9.879748], [6.764605, 1.25711, 9.297534], [0.614411, 3.273918, 8.675956], [6.764605, 5.340122, 8.16057], [0.59525, 0.032407, 7.585885], [6.764605, 2.038508, 6.89757], [0.623715, 4.167156, 6.390569], [6.764605, 6.163239, 5.915965], [0.600608, 2.476105, 4.834423], [3.075204, 0.650968, 5.825178]]}, "relaxed_by_dft_angstrom": {"symbols": ["Ni", "Ni", "Ni", "Ni", "Ni", "Ni", "Ni", "Ni", "Ni", "Ni", "Ni", "Ni", "Ni", "Ni", "Ni", "Ni", "Ni", "Ni", "Ni", "Ni", "Ni", "Ni", "Ni", "Ni", "Ni", "Ni", "Ni", "Ni", "Ni", "Ni", "Ni", "Ni", "Ni", "Ni", "Ni", "Ni", "Ni", "Ni", "Ni", "Ni", "Ni", "Ni", "Ni", "Ni", "Ni", "Ni", "Ni", "Ni", "Ni", "Ni", "Ni", "Ni", "Ni", "Ni", "Ni", "Ni", "Ni", "Ni", "Ni", "Ni", "Ni", "Ni", "Ni", "Ni", "Ni", "Ni", "Ni", "Ni", "Ni", "Ni", "Ni", "Ni", "Ni", "Ni", "Ni", "Ni", "Ni", "Ni", "Ni", "Ni", "Ni", "Ni", "Ni", "Ni", "Ni", "Ni", "Ni", "Ni", "Ni", "Ni", "Ni", "Ni", "Ni", "Ni", "Ni", "Ni", "B"], "cell": [[7.378801, 0.0, 0.0], [0.0, 7.378801, 0.0], [0.0, 0.0, 19.057389]], "positions": [[3.075204, 4.960286, 14.38886], [4.306465, 1.277548, 15.43025], [3.075204, 3.261649, 15.917596], [4.306371, 5.381889, 16.418539], [3.075204, 7.382184, 17.049214], [4.306092, 2.06375, 17.671328], [3.075204, 4.136946, 18.186166], [4.305046, 6.1641, 18.779735], [0.614203, 0.82491, 0.319219], [1.841844, 2.913604, 0.869358], [0.614678, 4.945554, 1.47184], [1.846417, 6.966584, 2.04083], [0.608573, 1.681761, 2.569769], [1.842341, 3.728737, 3.200742], [0.618992, 5.723253, 3.864642], [1.816334, 0.463656, 4.274477], [1.84493, 6.949261, 13.903636], [3.075204, 1.685364, 13.39445], [1.844378, 3.68556, 12.762897], [3.075204, 5.73787, 12.159314], [1.844589, 0.439826, 11.631135], [3.075204, 2.473516, 11.033263], [1.845385, 4.501276, 10.435297], [3.075204, 6.570875, 9.922502], [1.84039, 1.251684, 9.31102], [3.075204, 3.272916, 8.680366], [1.842255, 5.340572, 8.175406], [3.075204, 0.004558, 7.663868], [1.846843, 2.020492, 6.89843], [3.075204, 4.174037, 6.397701], [1.851246, 6.206747, 5.921106], [3.075204, 2.475754, 4.832796], [5.535618, 4.96452, 14.382493], [6.764605, 1.275787, 15.430122], [5.535335, 3.264818, 15.91363], [6.764605, 5.385, 16.417746], [5.535275, 7.382656, 17.055232], [6.764605, 2.064134, 17.670841], [5.535419, 4.139964, 18.184786], [6.764605, 6.168294, 18.789949], [3.075204, 0.824786, 0.309985], [4.308565, 2.913604, 0.869358], [3.075204, 4.94143, 1.468273], [4.303992, 6.966584, 2.04083], [3.075204, 1.683393, 2.551223], [4.308068, 3.728737, 3.200742], [3.075204, 5.718415, 3.844949], [4.334075, 0.463656, 4.274477], [4.305479, 6.949261, 13.903636], [5.53582, 1.687722, 13.393562], [4.306031, 3.68556, 12.762897], [5.534689, 5.745641, 12.139975], [4.30582, 0.439826, 11.631135], [5.535888, 2.475023, 11.030114], [4.305023, 4.501276, 10.435297], [5.535152, 6.587278, 9.880413], [4.310019, 1.251684, 9.31102], [5.534799, 3.274861, 8.679986], [4.308154, 5.340572, 8.175406], [5.55923, 0.031707, 7.578236], [4.303566, 2.020492, 6.89843], [5.527193, 4.160021, 6.398447], [4.299163, 6.206747, 5.921106], [5.54991, 2.474598, 4.833719], [0.614791, 4.96452, 14.382493], [1.843944, 1.277548, 15.43025], [0.615074, 3.264818, 15.91363], [1.844038, 5.381889, 16.418539], [0.615133, 7.382656, 17.055232], [1.844316, 2.06375, 17.671328], [0.61499, 4.139964, 18.184786], [1.845362, 6.1641, 18.779735], [5.536206, 0.82491, 0.319219], [6.764605, 2.917681, 0.865386], [5.535731, 4.945554, 1.47184], [6.764605, 6.974226, 2.078305], [5.541836, 1.681761, 2.569769], [6.764605, 3.736934, 3.198875], [5.531417, 5.723253, 3.864642], [6.764605, 0.469015, 4.347607], [6.764605, 6.950819, 13.89851], [0.614589, 1.687722, 13.393562], [6.764605, 3.688846, 12.760389], [0.615719, 5.745641, 12.139975], [6.764605, 0.441018, 11.624178], [0.61452, 2.475023, 11.030114], [6.764605, 4.507734, 10.434259], [0.615257, 6.587278, 9.880413], [6.764605, 1.257283, 9.293306], [0.61561, 3.274861, 8.679986], [6.764605, 5.341003, 8.161969], [0.591179, 0.031707, 7.578236], [6.764605, 2.042727, 6.898547], [0.623216, 4.160021, 6.398447], [6.764605, 6.153676, 5.911031], [0.600499, 2.474598, 4.833719], [3.075204, 0.643857, 5.828691]]}}, {"cell": "Σ9(221) tilt boundary with one B", "site": "interstitial, with like sites only 2.31 Å apart, 8 neighbours at 1.95–2.21 Å and the next at 2.89", "energy_from_the_grain_eV": -1.285, "dft_version": "0.2.0", "k_mesh": [5, 5, 2], "energy_eV": -561295.8496001061, "stress_GPa": [[0.8604, -0.0, -0.0], [-0.0, -0.6367, -2.6207], [-0.0, -2.6207, -1.9987]], "total_site_moment_bohr_magnetons": 74.64, "start_made_by": "relaxation in the learned potential PET-OMat", "start_angstrom": {"symbols": ["Ni", "Ni", "Ni", "Ni", "Ni", "Ni", "Ni", "Ni", "Ni", "Ni", "Ni", "Ni", "Ni", "Ni", "Ni", "Ni", "Ni", "Ni", "Ni", "Ni", "Ni", "Ni", "Ni", "Ni", "Ni", "Ni", "Ni", "Ni", "Ni", "Ni", "Ni", "Ni", "Ni", "Ni", "Ni", "Ni", "Ni", "Ni", "Ni", "Ni", "Ni", "Ni", "Ni", "Ni", "Ni", "Ni", "Ni", "Ni", "Ni", "Ni", "Ni", "Ni", "Ni", "Ni", "Ni", "Ni", "Ni", "Ni", "Ni", "Ni", "Ni", "Ni", "Ni", "Ni", "Ni", "Ni", "Ni", "Ni", "Ni", "Ni", "Ni", "Ni", "Ni", "Ni", "Ni", "Ni", "Ni", "Ni", "Ni", "Ni", "Ni", "Ni", "Ni", "Ni", "Ni", "Ni", "Ni", "Ni", "Ni", "Ni", "Ni", "Ni", "Ni", "Ni", "Ni", "Ni", "B"], "cell": [[7.378801, 0.0, 0.0], [0.0, 7.378801, 0.0], [0.0, 0.0, 19.057389]], "positions": [[1.905476, 4.873992, 14.275046], [4.381075, 1.565011, 15.308716], [3.154917, 3.573704, 15.882711], [4.381075, 5.603719, 16.546812], [3.150931, 7.661959, 17.073429], [4.381075, 2.312384, 17.627065], [3.149044, 4.336344, 18.227658], [4.381075, 6.390478, 18.814277], [0.691675, 1.040192, 0.291581], [1.921801, 3.070162, 0.893267], [0.691675, 5.11171, 1.465049], [1.920917, 7.15808, 2.04881], [0.691675, 1.79437, 2.598503], [1.920817, 3.860481, 3.214137], [0.691675, 5.886311, 3.754881], [1.92186, 0.515285, 4.431323], [0.691675, 6.893519, 14.656941], [3.155613, 1.309802, 13.219627], [1.929997, 3.342834, 12.633585], [3.145023, 5.556141, 12.253973], [1.900383, 0.176365, 11.534371], [3.149361, 2.225217, 10.892433], [1.918947, 4.322307, 10.426336], [3.143164, 6.371561, 9.827912], [1.922106, 1.024436, 9.174408], [3.151121, 3.103359, 8.645708], [1.919226, 5.197071, 8.138448], [3.149924, -0.152596, 7.441244], [1.921743, 1.871622, 6.815368], [3.150889, 4.032272, 6.449217], [1.920235, 5.96713, 5.809734], [3.149712, 2.52218, 4.805178], [4.381075, 4.916655, 14.267239], [6.844328, 1.571877, 15.292629], [5.607233, 3.573704, 15.882711], [6.847851, 5.600494, 16.529527], [5.611219, 7.661959, 17.073429], [6.839692, 2.30832, 17.622856], [5.613106, 4.336344, 18.227658], [6.842996, 6.391596, 18.803123], [3.151321, 1.042095, 0.306787], [4.381075, 3.073122, 0.892493], [3.150117, 5.111583, 1.466009], [4.381075, 7.157656, 2.055031], [3.151297, 1.796139, 2.602349], [4.381075, 3.861242, 3.21371], [3.150806, 5.88563, 3.756594], [4.381075, 0.516622, 4.434832], [3.104719, 6.891373, 14.777742], [5.606537, 1.309802, 13.219627], [4.381075, 3.321594, 12.660003], [5.617127, 5.556141, 12.253973], [4.381075, 0.201644, 11.449581], [5.612789, 2.225217, 10.892433], [4.381075, 4.324216, 10.4379], [5.618986, 6.371561, 9.827912], [4.381075, 1.038435, 9.140528], [5.611029, 3.103359, 8.645708], [4.381075, 5.198626, 8.140262], [5.612227, -0.152596, 7.441244], [4.381075, 1.873402, 6.801835], [5.611261, 4.032272, 6.449217], [4.381075, 5.965917, 5.809628], [5.612439, 2.52218, 4.805178], [-0.522127, 4.873992, 14.275046], [1.917822, 1.571877, 15.292629], [0.691675, 3.566643, 15.897782], [1.914299, 5.600494, 16.529527], [0.691675, 7.656075, 17.028408], [1.922458, 2.30832, 17.622856], [0.691675, 4.331484, 18.234634], [1.919154, 6.391596, 18.803123], [5.610829, 1.042095, 0.306787], [6.840349, 3.070162, 0.893267], [5.612033, 5.111583, 1.466009], [6.841233, 7.15808, 2.04881], [5.610853, 1.796139, 2.602349], [6.841333, 3.860481, 3.214137], [5.611344, 5.88563, 3.756594], [6.84029, 0.515285, 4.431323], [5.657431, 6.891373, 14.777742], [0.691675, 1.382611, 13.219207], [6.832153, 3.342834, 12.633585], [0.691675, 5.538774, 12.257315], [6.861767, 0.176365, 11.534371], [0.691675, 2.222544, 10.898779], [6.843203, 4.322307, 10.426336], [0.691675, 6.367413, 9.844868], [6.840044, 1.024436, 9.174408], [0.691675, 3.094147, 8.640517], [6.842924, 5.197071, 8.138448], [0.691675, -0.151981, 7.448776], [6.840407, 1.871622, 6.815368], [0.691675, 4.030754, 6.445786], [6.841915, 5.96713, 5.809734], [0.691675, 2.517967, 4.804952], [4.381075, 6.886509, 13.274679]]}, "relaxed_by_dft_angstrom": {"symbols": ["Ni", "Ni", "Ni", "Ni", "Ni", "Ni", "Ni", "Ni", "Ni", "Ni", "Ni", "Ni", "Ni", "Ni", "Ni", "Ni", "Ni", "Ni", "Ni", "Ni", "Ni", "Ni", "Ni", "Ni", "Ni", "Ni", "Ni", "Ni", "Ni", "Ni", "Ni", "Ni", "Ni", "Ni", "Ni", "Ni", "Ni", "Ni", "Ni", "Ni", "Ni", "Ni", "Ni", "Ni", "Ni", "Ni", "Ni", "Ni", "Ni", "Ni", "Ni", "Ni", "Ni", "Ni", "Ni", "Ni", "Ni", "Ni", "Ni", "Ni", "Ni", "Ni", "Ni", "Ni", "Ni", "Ni", "Ni", "Ni", "Ni", "Ni", "Ni", "Ni", "Ni", "Ni", "Ni", "Ni", "Ni", "Ni", "Ni", "Ni", "Ni", "Ni", "Ni", "Ni", "Ni", "Ni", "Ni", "Ni", "Ni", "Ni", "Ni", "Ni", "Ni", "Ni", "Ni", "Ni", "B"], "cell": [[7.378801, 0.0, 0.0], [0.0, 7.378801, 0.0], [0.0, 0.0, 19.057389]], "positions": [[1.905803, 4.878446, 14.276422], [4.381075, 1.553966, 15.322375], [3.154751, 3.57024, 15.877354], [4.381075, 5.605762, 16.535238], [3.150303, 7.656302, 17.072899], [4.381075, 2.313754, 17.631388], [3.148377, 4.341551, 18.222143], [4.381075, 6.387716, 18.811109], [0.691675, 1.03587, 0.292275], [1.921663, 3.074748, 0.889138], [0.691675, 5.114054, 1.469624], [1.921217, 7.155695, 2.052628], [0.691675, 1.799847, 2.591865], [1.921033, 3.858038, 3.213251], [0.691675, 5.880985, 3.763474], [1.921641, 0.523562, 4.412572], [0.691675, 6.888117, 14.69134], [3.154561, 1.316828, 13.230391], [1.929441, 3.346762, 12.639864], [3.146706, 5.548308, 12.234426], [1.895673, 0.181086, 11.535759], [3.149758, 2.220491, 10.900151], [1.920463, 4.304786, 10.419065], [3.143769, 6.367984, 9.829544], [1.921129, 1.032663, 9.179524], [3.150578, 3.099748, 8.634315], [1.920114, 5.188289, 8.139168], [3.149544, -0.153309, 7.463072], [1.921315, 1.865467, 6.810382], [3.150888, 4.041921, 6.42968], [1.920012, 5.990706, 5.819109], [3.149668, 2.51871, 4.805564], [4.381075, 4.914352, 14.265463], [6.843541, 1.563422, 15.302673], [5.607399, 3.57024, 15.877354], [6.84674, 5.605001, 16.520559], [5.611847, 7.656302, 17.072899], [6.839933, 2.311925, 17.627486], [5.613773, 4.341551, 18.222143], [6.842452, 6.387943, 18.801642], [3.15118, 1.038678, 0.305339], [4.381075, 3.078001, 0.887374], [3.150895, 5.114108, 1.469651], [4.381075, 7.155478, 2.05845], [3.151065, 1.801565, 2.594257], [4.381075, 3.8587, 3.212675], [3.150798, 5.880721, 3.764905], [4.381075, 0.525601, 4.416085], [3.108253, 6.887781, 14.794081], [5.607589, 1.316828, 13.230391], [4.381075, 3.33133, 12.655969], [5.615445, 5.548308, 12.234426], [4.381075, 0.207956, 11.452153], [5.612392, 2.220491, 10.900151], [4.381075, 4.306615, 10.424273], [5.618381, 6.367984, 9.829544], [4.381075, 1.048138, 9.14302], [5.611572, 3.099748, 8.634315], [4.381075, 5.190689, 8.13876], [5.612607, -0.153309, 7.463072], [4.381075, 1.866691, 6.7949], [5.611262, 4.041921, 6.42968], [4.381075, 5.991253, 5.819119], [5.612482, 2.51871, 4.805564], [-0.522454, 4.878446, 14.276422], [1.918609, 1.563422, 15.302673], [0.691675, 3.563187, 15.894052], [1.91541, 5.605001, 16.520559], [0.691675, 7.65081, 17.030472], [1.922217, 2.311925, 17.627486], [0.691675, 4.337286, 18.230242], [1.919698, 6.387943, 18.801642], [5.61097, 1.038678, 0.305339], [6.840487, 3.074748, 0.889138], [5.611255, 5.114108, 1.469651], [6.840934, 7.155695, 2.052628], [5.611086, 1.801565, 2.594257], [6.841118, 3.858038, 3.213251], [5.611352, 5.880721, 3.764905], [6.84051, 0.523562, 4.412572], [5.653897, 6.887781, 14.794081], [0.691675, 1.383484, 13.231974], [6.832709, 3.346762, 12.639864], [0.691675, 5.530725, 12.245987], [6.866477, 0.181086, 11.535759], [0.691675, 2.222029, 10.90793], [6.841688, 4.304786, 10.419065], [0.691675, 6.359734, 9.848339], [6.841021, 1.032663, 9.179524], [0.691675, 3.093302, 8.630183], [6.842036, 5.188289, 8.139168], [0.691675, -0.152985, 7.47002], [6.840835, 1.865467, 6.810382], [0.691675, 4.04049, 6.427516], [6.842139, 5.990706, 5.819109], [0.691675, 2.515466, 4.805489], [4.381075, 6.888651, 13.272482]]}}, {"cell": "Σ9(221) tilt boundary with one B", "site": "interstitial, with like sites only 2.46 Å apart, 7 neighbours at 1.87–2.22 Å and the next at 3.00", "energy_from_the_grain_eV": -1.073, "dft_version": "0.2.0", "k_mesh": [5, 5, 2], "energy_eV": -561295.6453491823, "stress_GPa": [[0.9096, -0.0, -0.0], [-0.0, -1.2406, -0.9014], [-0.0, -0.9014, -1.7587]], "total_site_moment_bohr_magnetons": 74.62, "start_made_by": "relaxation in the learned potential PET-OMat", "start_angstrom": {"symbols": ["Ni", "Ni", "Ni", "Ni", "Ni", "Ni", "Ni", "Ni", "Ni", "Ni", "Ni", "Ni", "Ni", "Ni", "Ni", "Ni", "Ni", "Ni", "Ni", "Ni", "Ni", "Ni", "Ni", "Ni", "Ni", "Ni", "Ni", "Ni", "Ni", "Ni", "Ni", "Ni", "Ni", "Ni", "Ni", "Ni", "Ni", "Ni", "Ni", "Ni", "Ni", "Ni", "Ni", "Ni", "Ni", "Ni", "Ni", "Ni", "Ni", "Ni", "Ni", "Ni", "Ni", "Ni", "Ni", "Ni", "Ni", "Ni", "Ni", "Ni", "Ni", "Ni", "Ni", "Ni", "Ni", "Ni", "Ni", "Ni", "Ni", "Ni", "Ni", "Ni", "Ni", "Ni", "Ni", "Ni", "Ni", "Ni", "Ni", "Ni", "Ni", "Ni", "Ni", "Ni", "Ni", "Ni", "Ni", "Ni", "Ni", "Ni", "Ni", "Ni", "Ni", "Ni", "Ni", "Ni", "B"], "cell": [[7.378801, 0.0, 0.0], [0.0, 7.378801, 0.0], [0.0, 0.0, 19.057389]], "positions": [[3.073014, 5.026922, 14.392295], [4.305005, 1.252638, 15.435224], [3.074107, 3.24817, 15.873656], [4.305005, 5.328746, 16.434899], [3.073176, 7.335773, 17.046268], [4.305005, 2.026674, 17.655086], [3.073606, 4.075276, 18.188368], [4.305005, 6.092173, 18.7603], [0.615604, 0.768828, 0.31035], [1.841563, 2.849845, 0.872908], [0.615604, 4.859705, 1.499908], [1.848186, 6.895644, 2.046777], [0.615604, 1.61757, 2.569344], [1.849763, 3.625772, 3.255702], [0.615604, 5.637604, 3.869054], [1.829889, 0.390948, 4.255046], [1.846261, 7.003496, 13.860583], [3.074283, 1.758249, 13.40973], [1.842879, 3.761493, 12.765042], [3.075535, 5.816345, 12.130829], [1.846701, 0.517737, 11.608507], [3.071755, 2.558978, 11.042126], [1.838543, 4.605661, 10.4389], [3.080831, 6.665688, 9.85365], [1.846685, 1.335251, 9.288541], [3.047946, 3.403866, 8.733927], [1.846908, 5.436158, 8.132336], [3.076678, 0.146618, 7.525363], [1.829306, 2.166305, 6.971575], [3.050737, 4.215796, 6.29811], [1.833372, 6.215643, 5.900757], [3.100386, 2.286477, 4.92304], [5.536995, 5.026922, 14.392295], [6.767287, 1.252674, 15.437308], [5.535902, 3.24817, 15.873656], [6.764615, 5.331289, 16.444722], [5.536834, 7.335773, 17.046268], [6.7667, 2.027403, 17.659255], [5.536403, 4.075276, 18.188368], [6.764047, 6.100713, 18.797938], [3.072567, 0.770856, 0.293991], [4.305005, 2.846705, 0.870208], [3.073978, 4.849017, 1.489048], [4.305005, 6.869999, 1.962945], [3.067695, 1.618172, 2.548025], [4.305005, 3.622132, 3.259117], [3.066414, 5.627468, 3.850156], [4.305005, 0.331528, 4.108535], [4.305005, 7.000184, 13.862899], [5.535726, 1.758249, 13.40973], [4.305005, 3.761358, 12.766224], [5.534475, 5.816345, 12.130829], [4.305005, 0.517291, 11.616844], [5.538254, 2.558978, 11.042126], [4.305005, 4.598166, 10.434109], [5.529179, 6.665688, 9.85365], [4.305005, 1.346528, 9.323514], [5.562063, 3.403866, 8.733927], [4.305005, 5.407979, 8.122975], [5.533331, 0.146618, 7.525363], [4.305005, 2.325021, 7.072621], [5.559272, 4.215796, 6.29811], [4.305005, 6.195176, 5.868687], [5.509623, 2.286477, 4.92304], [0.615604, 5.030336, 14.395756], [1.842722, 1.252674, 15.437308], [0.615604, 3.251269, 15.876538], [1.845394, 5.331289, 16.444722], [0.615604, 7.334731, 17.05729], [1.843309, 2.027403, 17.659255], [0.615604, 4.081671, 18.192347], [1.845962, 6.100713, 18.797938], [5.537442, 0.770856, 0.293991], [6.768447, 2.849845, 0.872908], [5.536031, 4.849017, 1.489048], [6.761824, 6.895644, 2.046777], [5.542314, 1.618172, 2.548025], [6.760246, 3.625772, 3.255702], [5.543595, 5.627468, 3.850156], [6.78012, 0.390948, 4.255046], [6.763749, 7.003496, 13.860583], [0.615604, 1.755977, 13.404372], [6.76713, 3.761493, 12.765042], [0.615604, 5.822265, 12.132834], [6.763308, 0.517737, 11.608507], [0.615604, 2.556314, 11.02941], [6.771467, 4.605661, 10.4389], [0.615604, 6.670895, 9.85423], [6.763324, 1.335251, 9.288541], [0.615604, 3.390339, 8.698273], [6.763101, 5.436158, 8.132336], [0.615604, 0.127187, 7.535939], [6.780703, 2.166305, 6.971575], [0.615604, 4.207612, 6.329395], [6.776637, 6.215643, 5.900757], [0.615604, 2.355357, 4.889674], [4.305005, 0.79284, 5.971746]]}, "relaxed_by_dft_angstrom": {"symbols": ["Ni", "Ni", "Ni", "Ni", "Ni", "Ni", "Ni", "Ni", "Ni", "Ni", "Ni", "Ni", "Ni", "Ni", "Ni", "Ni", "Ni", "Ni", "Ni", "Ni", "Ni", "Ni", "Ni", "Ni", "Ni", "Ni", "Ni", "Ni", "Ni", "Ni", "Ni", "Ni", "Ni", "Ni", "Ni", "Ni", "Ni", "Ni", "Ni", "Ni", "Ni", "Ni", "Ni", "Ni", "Ni", "Ni", "Ni", "Ni", "Ni", "Ni", "Ni", "Ni", "Ni", "Ni", "Ni", "Ni", "Ni", "Ni", "Ni", "Ni", "Ni", "Ni", "Ni", "Ni", "Ni", "Ni", "Ni", "Ni", "Ni", "Ni", "Ni", "Ni", "Ni", "Ni", "Ni", "Ni", "Ni", "Ni", "Ni", "Ni", "Ni", "Ni", "Ni", "Ni", "Ni", "Ni", "Ni", "Ni", "Ni", "Ni", "Ni", "Ni", "Ni", "Ni", "Ni", "Ni", "B"], "cell": [[7.378801, 0.0, 0.0], [0.0, 7.378801, 0.0], [0.0, 0.0, 19.057389]], "positions": [[3.072985, 5.019649, 14.389719], [4.305005, 1.255133, 15.434026], [3.07421, 3.244697, 15.88013], [4.305005, 5.328034, 16.430595], [3.073162, 7.335193, 17.04313], [4.305005, 2.020777, 17.660064], [3.073364, 4.076546, 18.184226], [4.305005, 6.092619, 18.757002], [0.615604, 0.764157, 0.310928], [1.84226, 2.84901, 0.869784], [0.615604, 4.86357, 1.492978], [1.847609, 6.898145, 2.049989], [0.615604, 1.614595, 2.568532], [1.849297, 3.632663, 3.240284], [0.615604, 5.640909, 3.865489], [1.829736, 0.39743, 4.274257], [1.846548, 7.001169, 13.869341], [3.074653, 1.758659, 13.408888], [1.842687, 3.760422, 12.760457], [3.075666, 5.817723, 12.133756], [1.846464, 0.52021, 11.612959], [3.07042, 2.55781, 11.038743], [1.838723, 4.606968, 10.438924], [3.080025, 6.669875, 9.861744], [1.846505, 1.332092, 9.283564], [3.047702, 3.399593, 8.732652], [1.846195, 5.440669, 8.141362], [3.075889, 0.136837, 7.527865], [1.827637, 2.154729, 6.959985], [3.050522, 4.214476, 6.340873], [1.830941, 6.199136, 5.898918], [3.102863, 2.321679, 4.903665], [5.537025, 5.019649, 14.389719], [6.76671, 1.255637, 15.435835], [5.535799, 3.244697, 15.88013], [6.764879, 5.331193, 16.438555], [5.536848, 7.335193, 17.04313], [6.766488, 2.022763, 17.66218], [5.536645, 4.076546, 18.184226], [6.765336, 6.10179, 18.791673], [3.072554, 0.765917, 0.298231], [4.305005, 2.846827, 0.867503], [3.072847, 4.856672, 1.479994], [4.305005, 6.870482, 1.967116], [3.067703, 1.616169, 2.549592], [4.305005, 3.630961, 3.233115], [3.06906, 5.63076, 3.846475], [4.305005, 0.339117, 4.125368], [4.305005, 6.997669, 13.870247], [5.535356, 1.758659, 13.408888], [4.305005, 3.759862, 12.761299], [5.534343, 5.817723, 12.133756], [4.305005, 0.519722, 11.619516], [5.539589, 2.55781, 11.038743], [4.305005, 4.598242, 10.432786], [5.529984, 6.669875, 9.861744], [4.305005, 1.34694, 9.321463], [5.562307, 3.399593, 8.732652], [4.305005, 5.414085, 8.135803], [5.53412, 0.136837, 7.527865], [4.305005, 2.303148, 7.064142], [5.559487, 4.214476, 6.340873], [4.305005, 6.192597, 5.868153], [5.507146, 2.321679, 4.903665], [0.615604, 5.023667, 14.391938], [1.8433, 1.255637, 15.435835], [0.615604, 3.248108, 15.880911], [1.84513, 5.331193, 16.438555], [0.615604, 7.3351, 17.052371], [1.843521, 2.022763, 17.66218], [0.615604, 4.081758, 18.188063], [1.844674, 6.10179, 18.791673], [5.537456, 0.765917, 0.298231], [6.767749, 2.84901, 0.869784], [5.537162, 4.856672, 1.479994], [6.762401, 6.898145, 2.049989], [5.542306, 1.616169, 2.549592], [6.760713, 3.632663, 3.240284], [5.540949, 5.63076, 3.846475], [6.780273, 0.39743, 4.274257], [6.763462, 7.001169, 13.869341], [0.615604, 1.758192, 13.405728], [6.767323, 3.760422, 12.760457], [0.615604, 5.824266, 12.136061], [6.763546, 0.52021, 11.612959], [0.615604, 2.554472, 11.025416], [6.771287, 4.606968, 10.438924], [0.615604, 6.675444, 9.859772], [6.763505, 1.332092, 9.283564], [0.615604, 3.38683, 8.696071], [6.763814, 5.440669, 8.141362], [0.615604, 0.120262, 7.53471], [6.782372, 2.154729, 6.959985], [0.615604, 4.202659, 6.342558], [6.779068, 6.199136, 5.898918], [0.615604, 2.368026, 4.876181], [4.305005, 0.79141, 5.968198]]}}, {"cell": "clean Σ5(100) twist boundary", "dft_version": "0.2.0", "k_mesh": [4, 4, 2], "energy_eV": -584519.1276178955, "stress_GPa": [[1.8382, 0.0, -0.0], [0.0, 1.8382, -0.0], [-0.0, -0.0, 0.2944]], "total_site_moment_bohr_magnetons": 81.76, "start_made_by": "relaxation in the learned potential PET-OMat", "start_angstrom": {"symbols": ["Ni", "Ni", "Ni", "Ni", "Ni", "Ni", "Ni", "Ni", "Ni", "Ni", "Ni", "Ni", "Ni", "Ni", "Ni", "Ni", "Ni", "Ni", "Ni", "Ni", "Ni", "Ni", "Ni", "Ni", "Ni", "Ni", "Ni", "Ni", "Ni", "Ni", "Ni", "Ni", "Ni", "Ni", "Ni", "Ni", "Ni", "Ni", "Ni", "Ni", "Ni", "Ni", "Ni", "Ni", "Ni", "Ni", "Ni", "Ni", "Ni", "Ni", "Ni", "Ni", "Ni", "Ni", "Ni", "Ni", "Ni", "Ni", "Ni", "Ni", "Ni", "Ni", "Ni", "Ni", "Ni", "Ni", "Ni", "Ni", "Ni", "Ni", "Ni", "Ni", "Ni", "Ni", "Ni", "Ni", "Ni", "Ni", "Ni", "Ni", "Ni", "Ni", "Ni", "Ni", "Ni", "Ni", "Ni", "Ni", "Ni", "Ni", "Ni", "Ni", "Ni", "Ni", "Ni", "Ni", "Ni", "Ni", "Ni", "Ni"], "cell": [[7.378801, -2.4596, 0.0], [2.4596, 7.378801, 0.0], [0.0, 0.0, 17.910358]], "positions": [[7.440753, 2.481685, 14.490384], [2.401467, 2.464454, 14.490384], [2.470125, 4.872627, 14.490384], [4.92111, 2.47307, 14.270208], [7.372094, 0.073512, 14.490384], [8.627154, 3.716359, 16.165516], [3.704799, 3.686226, 16.165516], [6.13742, 1.259913, 16.165516], [1.215066, 1.22978, 16.165516], [8.61051, 1.243269, 16.227133], [7.38071, -2.446131, 0.010575], [7.368825, 0.003515, 0.010575], [7.370756, 2.484954, 0.010575], [2.471463, 2.461185, 0.010575], [2.473394, 4.942624, 0.010575], [1.215066, 1.22978, 1.765991], [8.61051, 1.243269, 1.704374], [8.627154, 3.716359, 1.765991], [3.704799, 3.686226, 1.765991], [6.13742, 1.259913, 1.765991], [2.401467, 2.464454, 3.441123], [2.470125, 4.872627, 3.441123], [7.38071, -2.446131, 3.661299], [7.372094, 0.073512, 3.441123], [7.440753, 2.481685, 3.441123], [2.750388, 5.713415, 12.396301], [7.091832, -0.767276, 12.396301], [6.599965, 2.761948, 12.396301], [8.61051, 1.243269, 12.616478], [3.242254, 2.184191, 12.396301], [6.909568, 1.00253, 10.72117], [1.472448, 2.001927, 10.72117], [8.369771, 2.944212, 10.72117], [2.932652, 3.943609, 10.72117], [7.38071, -2.446131, 10.659552], [8.61051, 1.243269, 8.965753], [3.184296, 2.223574, 8.965753], [2.711005, 5.655456, 8.965753], [7.131214, -0.709317, 8.965753], [6.657924, 2.722565, 8.965753], [2.932652, 3.943609, 7.210337], [4.92111, 2.47307, 7.271954], [6.909568, 1.00253, 7.210337], [1.472448, 2.001927, 7.210337], [8.369771, 2.944212, 7.210337], [7.091832, -0.767276, 5.535205], [6.599965, 2.761948, 5.535205], [8.61051, 1.243269, 5.315029], [3.242254, 2.184191, 5.535205], [2.750388, 5.713415, 5.535205], [2.521552, 0.022085, 14.490384], [7.320667, 4.924054, 14.490384], [4.929725, -0.046574, 14.490384], [7.38071, -2.446131, 14.270208], [4.912494, 4.992713, 14.490384], [3.707953, 1.256759, 16.165516], [6.164399, -1.232974, 16.165516], [3.67782, 6.179113, 16.165516], [6.134266, 3.68938, 16.165516], [3.69131, -1.216331, 16.227133], [4.92111, 2.47307, 0.010575], [4.909225, 4.922716, 0.010575], [2.451556, 0.025354, 0.010575], [7.390664, 4.920785, 0.010575], [4.932995, 0.023423, 0.010575], [6.134266, 3.68938, 1.765991], [3.69131, -1.216331, 1.704374], [3.707953, 1.256759, 1.765991], [6.164399, -1.232974, 1.765991], [3.67782, 6.179113, 1.765991], [7.320667, 4.924054, 3.441123], [4.929725, -0.046574, 3.441123], [4.92111, 2.47307, 3.661299], [4.912494, 4.992713, 3.441123], [2.521552, 0.022085, 3.441123], [5.209988, 0.794214, 12.396301], [4.632232, 4.151925, 12.396301], [1.680764, 0.302347, 12.396301], [3.69131, -1.216331, 12.616478], [8.161455, 4.643792, 12.396301], [4.449968, 5.921731, 10.72117], [6.391649, 4.461528, 10.72117], [3.450571, 0.484611, 10.72117], [5.392252, -0.975592, 10.72117], [4.92111, 2.47307, 10.659552], [3.69131, -1.216331, 8.965753], [8.103496, 4.683174, 8.965753], [5.170605, 0.736255, 8.965753], [4.671614, 4.209884, 8.965753], [1.738723, 0.262965, 8.965753], [5.392252, -0.975592, 7.210337], [7.38071, -2.446131, 7.271954], [4.449968, 5.921731, 7.210337], [6.391649, 4.461528, 7.210337], [3.450571, 0.484611, 7.210337], [4.632232, 4.151925, 5.535205], [1.680764, 0.302347, 5.535205], [3.69131, -1.216331, 5.315029], [8.161455, 4.643792, 5.535205], [5.209988, 0.794214, 5.535205]]}, "relaxed_by_dft_angstrom": {"symbols": ["Ni", "Ni", "Ni", "Ni", "Ni", "Ni", "Ni", "Ni", "Ni", "Ni", "Ni", "Ni", "Ni", "Ni", "Ni", "Ni", "Ni", "Ni", "Ni", "Ni", "Ni", "Ni", "Ni", "Ni", "Ni", "Ni", "Ni", "Ni", "Ni", "Ni", "Ni", "Ni", "Ni", "Ni", "Ni", "Ni", "Ni", "Ni", "Ni", "Ni", "Ni", "Ni", "Ni", "Ni", "Ni", "Ni", "Ni", "Ni", "Ni", "Ni", "Ni", "Ni", "Ni", "Ni", "Ni", "Ni", "Ni", "Ni", "Ni", "Ni", "Ni", "Ni", "Ni", "Ni", "Ni", "Ni", "Ni", "Ni", "Ni", "Ni", "Ni", "Ni", "Ni", "Ni", "Ni", "Ni", "Ni", "Ni", "Ni", "Ni", "Ni", "Ni", "Ni", "Ni", "Ni", "Ni", "Ni", "Ni", "Ni", "Ni", "Ni", "Ni", "Ni", "Ni", "Ni", "Ni", "Ni", "Ni", "Ni", "Ni"], "cell": [[7.378801, -2.4596, 0.0], [2.4596, 7.378801, 0.0], [0.0, 0.0, 17.910358]], "positions": [[7.438631, 2.476388, 14.48722], [2.403589, 2.469751, 14.48722], [2.464828, 4.874749, 14.48722], [4.92111, 2.47307, 14.270593], [7.377391, 0.07139, 14.48722], [8.626785, 3.713868, 16.164908], [3.702307, 3.686595, 16.164908], [6.139912, 1.259544, 16.164908], [1.215434, 1.232271, 16.164908], [8.61051, 1.24327, 16.226609], [7.38071, -2.446131, 0.010574], [7.368129, 0.004478, 0.010574], [7.371718, 2.485651, 0.010574], [2.470501, 2.460488, 0.010574], [2.474091, 4.941661, 0.010574], [1.215434, 1.232271, 1.766598], [8.61051, 1.24327, 1.704898], [8.626785, 3.713868, 1.766598], [3.702307, 3.686595, 1.766598], [6.139912, 1.259544, 1.766598], [2.403589, 2.469751, 3.444287], [2.464828, 4.874749, 3.444287], [7.38071, -2.446131, 3.660914], [7.377391, 0.07139, 3.444287], [7.438631, 2.476388, 3.444287], [2.744877, 5.714895, 12.399466], [7.097343, -0.768756, 12.399466], [6.598485, 2.756437, 12.399466], [8.61051, 1.24327, 12.616093], [3.243735, 2.189702, 12.399466], [6.907353, 1.003731, 10.721777], [1.471248, 1.999712, 10.721777], [8.370971, 2.946427, 10.721777], [2.934866, 3.942408, 10.721777], [7.38071, -2.446131, 10.660077], [8.61051, 1.24327, 8.965753], [3.184647, 2.222439, 8.965753], [2.71214, 5.655807, 8.965753], [7.13008, -0.709668, 8.965753], [6.657572, 2.7237, 8.965753], [2.934866, 3.942408, 7.209729], [4.92111, 2.47307, 7.27143], [6.907353, 1.003731, 7.209729], [1.471248, 1.999712, 7.209729], [8.370971, 2.946427, 7.209729], [7.097343, -0.768756, 5.532041], [6.598485, 2.756437, 5.532041], [8.61051, 1.24327, 5.315414], [3.243735, 2.189702, 5.532041], [2.744877, 5.714895, 5.532041], [2.51943, 0.016788, 14.48722], [7.322789, 4.929351, 14.48722], [4.924429, -0.044452, 14.48722], [7.38071, -2.446131, 14.270593], [4.917791, 4.990591, 14.48722], [3.707585, 1.254267, 16.164908], [6.161908, -1.232606, 16.164908], [3.680312, 6.178745, 16.164908], [6.134635, 3.691872, 16.164908], [3.69131, -1.216331, 16.226609], [4.92111, 2.47307, 0.010574], [4.908528, 4.923678, 0.010574], [2.452518, 0.026051, 0.010574], [7.389702, 4.920088, 0.010574], [4.933691, 0.022461, 0.010574], [6.134635, 3.691872, 1.766598], [3.69131, -1.216331, 1.704898], [3.707585, 1.254267, 1.766598], [6.161908, -1.232606, 1.766598], [3.680312, 6.178745, 1.766598], [7.322789, 4.929351, 3.444287], [4.924429, -0.044452, 3.444287], [4.92111, 2.47307, 3.660914], [4.917791, 4.990591, 3.444287], [2.51943, 0.016788, 3.444287], [5.204477, 0.795695, 12.399466], [4.637742, 4.150444, 12.399466], [1.679284, 0.296837, 12.399466], [3.69131, -1.216331, 12.616093], [8.162935, 4.649302, 12.399466], [4.447753, 5.922931, 10.721777], [6.390448, 4.459313, 10.721777], [3.451771, 0.486826, 10.721777], [5.394467, -0.976792, 10.721777], [4.92111, 2.47307, 10.660077], [3.69131, -1.216331, 8.965753], [8.103848, 4.68204, 8.965753], [5.17174, 0.736607, 8.965753], [4.670479, 4.209532, 8.965753], [1.738372, 0.264099, 8.965753], [5.394467, -0.976792, 7.209729], [7.38071, -2.446131, 7.27143], [4.447753, 5.922931, 7.209729], [6.390448, 4.459313, 7.209729], [3.451771, 0.486826, 7.209729], [4.637742, 4.150444, 5.532041], [1.679284, 0.296837, 5.532041], [3.69131, -1.216331, 5.315414], [8.162935, 4.649302, 5.532041], [5.204477, 0.795695, 5.532041]]}}, {"cell": "Σ5(100) twist boundary with one B", "site": "interstitial, with like sites only 2.36 Å apart, 8 neighbours at 1.97–2.16 Å and the next at 2.74", "energy_from_the_grain_eV": -1.828, "dft_version": "0.2.0", "k_mesh": [4, 4, 2], "energy_eV": -584677.0304961096, "stress_GPa": [[1.2118, 0.008, -0.2503], [0.008, 1.2331, -0.7509], [-0.2503, -0.7509, -0.4571]], "total_site_moment_bohr_magnetons": 79.54, "start_made_by": "relaxation in the learned potential PET-OMat", "start_angstrom": {"symbols": ["Ni", "Ni", "Ni", "Ni", "Ni", "Ni", "Ni", "Ni", "Ni", "Ni", "Ni", "Ni", "Ni", "Ni", "Ni", "Ni", "Ni", "Ni", "Ni", "Ni", "Ni", "Ni", "Ni", "Ni", "Ni", "Ni", "Ni", "Ni", "Ni", "Ni", "Ni", "Ni", "Ni", "Ni", "Ni", "Ni", "Ni", "Ni", "Ni", "Ni", "Ni", "Ni", "Ni", "Ni", "Ni", "Ni", "Ni", "Ni", "Ni", "Ni", "Ni", "Ni", "Ni", "Ni", "Ni", "Ni", "Ni", "Ni", "Ni", "Ni", "Ni", "Ni", "Ni", "Ni", "Ni", "Ni", "Ni", "Ni", "Ni", "Ni", "Ni", "Ni", "Ni", "Ni", "Ni", "Ni", "Ni", "Ni", "Ni", "Ni", "Ni", "Ni", "Ni", "Ni", "Ni", "Ni", "Ni", "Ni", "Ni", "Ni", "Ni", "Ni", "Ni", "Ni", "Ni", "Ni", "Ni", "Ni", "Ni", "Ni", "B"], "cell": [[7.378801, -2.4596, 0.0], [2.4596, 7.378801, 0.0], [0.0, 0.0, 17.910358]], "positions": [[7.367623, 2.304089, 14.52671], [2.326707, 2.300485, 14.454434], [2.426373, 4.760492, 14.477386], [4.87422, 2.402271, 14.315667], [7.322719, -0.064654, 14.545546], [8.564669, 3.570255, 16.162053], [3.633028, 3.538716, 16.174099], [6.074211, 1.116254, 16.196228], [1.161571, 1.088427, 16.196631], [8.567703, 1.092356, 16.233215], [7.310404, -2.607415, 0.016199], [7.308982, -0.144616, 0.022274], [7.320124, 2.332347, 0.023267], [2.414732, 2.306322, 0.02652], [2.397799, 4.779392, 0.013492], [1.146289, 1.074603, 1.752561], [8.566892, 1.083792, 1.729398], [8.554233, 3.553617, 1.798102], [3.621263, 3.526097, 1.781175], [6.082742, 1.099553, 1.761334], [2.315023, 2.270184, 3.530961], [2.420216, 4.743799, 3.500227], [7.305564, -2.535168, 3.638373], [7.322295, -0.087513, 3.421813], [7.357666, 2.280388, 3.448914], [2.784685, 5.835426, 12.455699], [7.13725, -0.621064, 12.387539], [6.638891, 2.940784, 12.475798], [8.618475, 1.332812, 12.616475], [3.293596, 2.375066, 12.403699], [6.939552, 1.166793, 10.756555], [1.516482, 2.153157, 10.736453], [8.409464, 3.10464, 10.771031], [2.972467, 4.102217, 10.737966], [7.43903, -2.293663, 10.69987], [8.653053, 1.420533, 9.006528], [3.239213, 2.383546, 8.993219], [2.750485, 5.83745, 9.009235], [7.174236, -0.548851, 9.000453], [6.709912, 2.887449, 9.001865], [2.974554, 4.146289, 7.285261], [4.994357, 2.652345, 7.307734], [6.952799, 1.184434, 7.255824], [1.512551, 2.173386, 7.270165], [8.411098, 3.124212, 7.224623], [7.150626, -0.602523, 5.600913], [6.650319, 2.973338, 5.502852], [8.605833, 1.36564, 5.384354], [3.285705, 2.48442, 5.624209], [2.789774, 5.852475, 5.5225], [2.450118, -0.155367, 14.529385], [7.246523, 4.763682, 14.457287], [4.883775, -0.155826, 14.479048], [7.335375, -2.516491, 14.31661], [4.865712, 4.855533, 14.545507], [3.645834, 1.110268, 16.169331], [6.091848, -1.376322, 16.176529], [3.616525, 6.03439, 16.195118], [6.079073, 3.546998, 16.196216], [3.649167, -1.364308, 16.239246], [4.850823, 2.31479, 0.028408], [4.84501, 4.767007, 0.020809], [2.401524, -0.129522, 0.029508], [7.335342, 4.763738, 0.020862], [4.866617, -0.131953, 0.029254], [6.075711, 3.527807, 1.764059], [3.644359, -1.397647, 1.714993], [3.640782, 1.091104, 1.790267], [6.091861, -1.398383, 1.766902], [3.591752, 5.99788, 1.737465], [7.236134, 4.730783, 3.519875], [4.911684, -0.208682, 3.479125], [4.862784, 2.374062, 3.652012], [4.852282, 4.802692, 3.413998], [2.378193, -0.238115, 3.398518], [5.240796, 0.91524, 12.454037], [4.679132, 4.29579, 12.387578], [1.721355, 0.484432, 12.478651], [3.698294, -1.125505, 12.617418], [8.211525, 4.835799, 12.406375], [4.483075, 6.088855, 10.758985], [6.43494, 4.614602, 10.736868], [3.490787, 0.645129, 10.763753], [5.429898, -0.816686, 10.736856], [4.978199, 2.62279, 10.693838], [3.732066, -1.041482, 8.994319], [8.156573, 4.841693, 8.99946], [5.212747, 0.906436, 8.993473], [4.715685, 4.379032, 9.001918], [1.788274, 0.426946, 8.996207], [5.446743, -0.808444, 7.261392], [7.44352, -2.286325, 7.293329], [4.481235, 6.106008, 7.241551], [6.443765, 4.631972, 7.258667], [3.498243, 0.663491, 7.232459], [4.700092, 4.346121, 5.608729], [1.730188, 0.515683, 5.491766], [3.706071, -1.096077, 5.370715], [8.217781, 4.860734, 5.573813], [5.294837, 0.940779, 5.543602], [3.570821, 0.876861, 4.511363]]}, "relaxed_by_dft_angstrom": {"symbols": ["Ni", "Ni", "Ni", "Ni", "Ni", "Ni", "Ni", "Ni", "Ni", "Ni", "Ni", "Ni", "Ni", "Ni", "Ni", "Ni", "Ni", "Ni", "Ni", "Ni", "Ni", "Ni", "Ni", "Ni", "Ni", "Ni", "Ni", "Ni", "Ni", "Ni", "Ni", "Ni", "Ni", "Ni", "Ni", "Ni", "Ni", "Ni", "Ni", "Ni", "Ni", "Ni", "Ni", "Ni", "Ni", "Ni", "Ni", "Ni", "Ni", "Ni", "Ni", "Ni", "Ni", "Ni", "Ni", "Ni", "Ni", "Ni", "Ni", "Ni", "Ni", "Ni", "Ni", "Ni", "Ni", "Ni", "Ni", "Ni", "Ni", "Ni", "Ni", "Ni", "Ni", "Ni", "Ni", "Ni", "Ni", "Ni", "Ni", "Ni", "Ni", "Ni", "Ni", "Ni", "Ni", "Ni", "Ni", "Ni", "Ni", "Ni", "Ni", "Ni", "Ni", "Ni", "Ni", "Ni", "Ni", "Ni", "Ni", "Ni", "B"], "cell": [[7.378801, -2.4596, 0.0], [2.4596, 7.378801, 0.0], [0.0, 0.0, 17.910358]], "positions": [[7.36521, 2.289786, 14.523766], [2.320732, 2.285595, 14.450403], [2.425142, 4.751903, 14.472676], [4.871442, 2.393115, 14.319029], [7.316541, -0.075977, 14.550267], [8.55926, 3.562182, 16.160344], [3.631028, 3.534006, 16.171779], [6.071949, 1.110381, 16.198444], [1.15573, 1.079865, 16.195063], [8.566901, 1.079997, 16.233408], [7.308135, -2.618138, 0.015582], [7.30687, -0.151713, 0.022515], [7.3169, 2.329389, 0.023751], [2.414685, 2.30365, 0.025789], [2.391814, 4.773242, 0.012931], [1.141583, 1.064789, 1.752841], [8.565926, 1.074404, 1.72884], [8.551119, 3.549135, 1.799689], [3.62043, 3.525187, 1.783702], [6.08221, 1.094825, 1.758623], [2.308744, 2.261857, 3.525474], [2.421387, 4.734574, 3.503407], [7.306932, -2.545523, 3.634913], [7.314297, -0.096313, 3.41757], [7.357207, 2.27021, 3.45219], [2.788853, 5.843036, 12.460409], [7.1391, -0.6083, 12.382817], [6.644055, 2.95667, 12.479961], [8.621546, 1.342506, 12.613406], [3.300009, 2.387795, 12.40692], [6.940678, 1.172229, 10.757831], [1.516946, 2.163513, 10.738022], [8.40998, 3.114343, 10.772741], [2.974149, 4.108522, 10.734963], [7.445804, -2.283295, 10.699677], [8.657672, 1.430473, 9.007145], [3.237936, 2.388185, 8.995163], [2.749387, 5.845962, 9.009795], [7.176805, -0.541908, 9.000212], [6.712385, 2.889947, 9.000519], [2.976941, 4.149078, 7.287708], [4.99798, 2.660287, 7.306436], [6.955344, 1.186427, 7.256764], [1.514674, 2.184062, 7.269886], [8.411296, 3.129665, 7.223038], [7.149507, -0.590684, 5.605156], [6.654679, 2.983694, 5.501586], [8.61314, 1.373103, 5.387814], [3.289049, 2.48573, 5.620954], [2.796247, 5.859152, 5.51932], [2.447611, -0.169398, 14.526164], [7.241123, 4.747876, 14.453123], [4.882953, -0.164496, 14.474999], [7.332014, -2.526089, 14.319678], [4.8597, 4.844519, 14.549964], [3.640563, 1.102073, 16.167857], [6.089486, -1.381346, 16.175254], [3.614087, 6.028337, 16.198122], [6.074189, 3.538429, 16.196032], [3.648335, -1.377362, 16.238499], [4.849583, 2.306246, 0.028241], [4.843788, 4.759877, 0.021255], [2.397719, -0.132466, 0.027564], [7.335821, 4.760256, 0.022207], [4.860384, -0.138208, 0.02877], [6.071475, 3.521781, 1.765699], [3.642493, -1.406175, 1.71629], [3.63677, 1.086711, 1.784633], [6.092701, -1.401504, 1.765963], [3.591987, 5.994217, 1.735019], [7.233408, 4.719882, 3.521141], [4.911971, -0.21511, 3.477896], [4.865216, 2.368077, 3.64671], [4.846589, 4.797696, 3.411347], [2.380082, -0.24117, 3.401773], [5.245341, 0.922669, 12.458085], [4.68093, 4.308209, 12.383121], [1.72551, 0.499928, 12.482682], [3.701566, -1.116514, 12.614055], [8.218178, 4.848689, 12.409318], [4.4843, 6.093822, 10.761306], [6.436175, 4.624388, 10.737053], [3.491488, 0.654847, 10.765227], [5.431611, -0.810631, 10.734641], [4.985367, 2.633732, 10.694586], [3.7362, -1.033904, 8.994486], [8.155768, 4.845993, 8.998975], [5.211513, 0.91518, 8.993956], [4.718986, 4.38547, 9.001471], [1.789839, 0.429112, 8.996937], [5.449154, -0.804342, 7.264104], [7.44838, -2.278235, 7.293887], [4.481113, 6.107237, 7.239025], [6.443993, 4.639335, 7.257028], [3.497671, 0.669412, 7.238093], [4.698535, 4.353534, 5.611379], [1.730162, 0.526111, 5.497252], [3.711608, -1.092747, 5.376016], [8.223521, 4.869153, 5.570536], [5.298924, 0.945748, 5.544831], [3.570689, 0.876905, 4.511363]]}}, {"cell": "Σ5(100) twist boundary with one B", "site": "interstitial, with like sites only 2.26 Å apart, 8 neighbours at 1.92–2.35 Å and the next at 2.72", "energy_from_the_grain_eV": -1.299, "dft_version": "0.2.0", "k_mesh": [4, 4, 2], "energy_eV": -584676.4961540605, "stress_GPa": [[0.7925, -0.1165, -0.1256], [-0.1165, 0.5689, -0.31], [-0.1256, -0.31, -0.7061]], "total_site_moment_bohr_magnetons": 79.25, "start_made_by": "relaxation in the learned potential PET-OMat", "start_angstrom": {"symbols": ["Ni", "Ni", "Ni", "Ni", "Ni", "Ni", "Ni", "Ni", "Ni", "Ni", "Ni", "Ni", "Ni", "Ni", "Ni", "Ni", "Ni", "Ni", "Ni", "Ni", "Ni", "Ni", "Ni", "Ni", "Ni", "Ni", "Ni", "Ni", "Ni", "Ni", "Ni", "Ni", "Ni", "Ni", "Ni", "Ni", "Ni", "Ni", "Ni", "Ni", "Ni", "Ni", "Ni", "Ni", "Ni", "Ni", "Ni", "Ni", "Ni", "Ni", "Ni", "Ni", "Ni", "Ni", "Ni", "Ni", "Ni", "Ni", "Ni", "Ni", "Ni", "Ni", "Ni", "Ni", "Ni", "Ni", "Ni", "Ni", "Ni", "Ni", "Ni", "Ni", "Ni", "Ni", "Ni", "Ni", "Ni", "Ni", "Ni", "Ni", "Ni", "Ni", "Ni", "Ni", "Ni", "Ni", "Ni", "Ni", "Ni", "Ni", "Ni", "Ni", "Ni", "Ni", "Ni", "Ni", "Ni", "Ni", "Ni", "Ni", "B"], "cell": [[7.378801, -2.4596, 0.0], [2.4596, 7.378801, 0.0], [0.0, 0.0, 17.910358]], "positions": [[7.477124, 2.505637, 14.543154], [2.3835, 2.57951, 14.527342], [2.401938, 4.94418, 14.563144], [4.93547, 2.371236, 14.35766], [7.300939, 0.154669, 14.516731], [8.609295, 3.847022, 16.186582], [3.76826, 3.814768, 16.152702], [6.216931, 1.391823, 16.315834], [1.254682, 1.303745, 16.178794], [8.63847, 1.320745, 16.294978], [7.405538, -2.349842, 0.055495], [7.414369, 0.096525, 0.084467], [7.42945, 2.610033, 0.096201], [2.492403, 2.562166, 0.065883], [2.507056, 5.03551, 0.043794], [1.250707, 1.316026, 1.811385], [8.635057, 1.344275, 1.756255], [8.660491, 3.81975, 1.809382], [3.734057, 3.79348, 1.798446], [6.169078, 1.351985, 1.802533], [2.443589, 2.578771, 3.459908], [2.484901, 4.964905, 3.464301], [7.40728, -2.393648, 3.690066], [7.397342, 0.14663, 3.491975], [7.468475, 2.582105, 3.498048], [2.707015, 5.642136, 12.408734], [7.137896, -0.860124, 12.426877], [6.562882, 2.625391, 12.431986], [8.592378, 1.197974, 12.632362], [3.210645, 2.146193, 12.423815], [6.878741, 0.916737, 10.756739], [1.456581, 1.923794, 10.744735], [8.347346, 2.855404, 10.732527], [2.9202, 3.867445, 10.740539], [7.353605, -2.528835, 10.689577], [8.589872, 1.163474, 8.986809], [3.169846, 2.158906, 8.985386], [2.685018, 5.580631, 8.978024], [7.119172, -0.786726, 8.988301], [6.63166, 2.638715, 8.985914], [2.920636, 3.870574, 7.227604], [4.896529, 2.406122, 7.291598], [6.896035, 0.929376, 7.237702], [1.459365, 1.933653, 7.226205], [8.350097, 2.876911, 7.239278], [7.085179, -0.821218, 5.544541], [6.575214, 2.675306, 5.576042], [8.61224, 1.216908, 5.347398], [3.226985, 2.102848, 5.533075], [2.733911, 5.659361, 5.584902], [3.363275, 0.407199, 14.125134], [6.29524, 4.429735, 14.075181], [5.338981, -1.192732, 14.056478], [7.448246, -2.415865, 14.32977], [4.480584, 5.86359, 14.108408], [3.711656, 1.378122, 16.26599], [6.19313, -1.113259, 16.254134], [3.684314, 6.278734, 16.236631], [6.174704, 3.77989, 16.267524], [3.709947, -1.146817, 16.024928], [4.943536, 2.597967, 0.079453], [4.950493, 5.043305, 0.016145], [2.479807, 0.104502, 0.021289], [7.398318, 5.038586, 0.034289], [4.935391, 0.103352, 0.049125], [6.160486, 3.798816, 1.81567], [3.7008, -1.119226, 1.746903], [3.730668, 1.344232, 1.791896], [6.186465, -1.140724, 1.797339], [3.717156, 6.271175, 1.804035], [7.354967, 5.040553, 3.468566], [4.945882, 0.042836, 3.456406], [4.941881, 2.525601, 3.685364], [4.932282, 5.07573, 3.503093], [2.558504, 0.126432, 3.509253], [5.192566, 0.672079, 12.514151], [4.58819, 4.088858, 12.481456], [1.691077, 0.213826, 12.438009], [3.653912, -1.298195, 12.371211], [8.124853, 4.501527, 12.474393], [4.400616, 5.83939, 10.700228], [6.372695, 4.341394, 10.725106], [3.439655, 0.438963, 10.714894], [5.407878, -1.058212, 10.734264], [4.898466, 2.385813, 10.709493], [3.681664, -1.294855, 8.998702], [8.086488, 4.603363, 8.98914], [5.161383, 0.664738, 8.988921], [4.652578, 4.124501, 8.988218], [1.715893, 0.198281, 8.98656], [5.383087, -1.049125, 7.233881], [7.354751, -2.509434, 7.295599], [4.437786, 5.851562, 7.251257], [6.376786, 4.390478, 7.233342], [3.438257, 0.41959, 7.24811], [4.624395, 4.10066, 5.54972], [1.660996, 0.212074, 5.584593], [3.693855, -1.244624, 5.357727], [8.144867, 4.564813, 5.53739], [5.191867, 0.735189, 5.578946], [5.068875, 0.351714, 15.174867]]}, "relaxed_by_dft_angstrom": {"symbols": ["Ni", "Ni", "Ni", "Ni", "Ni", "Ni", "Ni", "Ni", "Ni", "Ni", "Ni", "Ni", "Ni", "Ni", "Ni", "Ni", "Ni", "Ni", "Ni", "Ni", "Ni", "Ni", "Ni", "Ni", "Ni", "Ni", "Ni", "Ni", "Ni", "Ni", "Ni", "Ni", "Ni", "Ni", "Ni", "Ni", "Ni", "Ni", "Ni", "Ni", "Ni", "Ni", "Ni", "Ni", "Ni", "Ni", "Ni", "Ni", "Ni", "Ni", "Ni", "Ni", "Ni", "Ni", "Ni", "Ni", "Ni", "Ni", "Ni", "Ni", "Ni", "Ni", "Ni", "Ni", "Ni", "Ni", "Ni", "Ni", "Ni", "Ni", "Ni", "Ni", "Ni", "Ni", "Ni", "Ni", "Ni", "Ni", "Ni", "Ni", "Ni", "Ni", "Ni", "Ni", "Ni", "Ni", "Ni", "Ni", "Ni", "Ni", "Ni", "Ni", "Ni", "Ni", "Ni", "Ni", "Ni", "Ni", "Ni", "Ni", "B"], "cell": [[7.378801, -2.4596, 0.0], [2.4596, 7.378801, 0.0], [0.0, 0.0, 17.910358]], "positions": [[7.472246, 2.495622, 14.549078], [2.389972, 2.58992, 14.533732], [2.396128, 4.953817, 14.57483], [4.926952, 2.374589, 14.357437], [7.321127, 0.141134, 14.530121], [8.619959, 3.838113, 16.201716], [3.757737, 3.808028, 16.170423], [6.221318, 1.393655, 16.317564], [1.257581, 1.310047, 16.191916], [8.640866, 1.327333, 16.302431], [7.407546, -2.342838, 0.062471], [7.420074, 0.101809, 0.090148], [7.42641, 2.610698, 0.105899], [2.495535, 2.564653, 0.076092], [2.508485, 5.041742, 0.055112], [1.255424, 1.32197, 1.814122], [8.634708, 1.352528, 1.761651], [8.660922, 3.827697, 1.809207], [3.738225, 3.799773, 1.796346], [6.170154, 1.354372, 1.805426], [2.447508, 2.591736, 3.459991], [2.488194, 4.975886, 3.460944], [7.409618, -2.386498, 3.687305], [7.397853, 0.153279, 3.496598], [7.473214, 2.59644, 3.502993], [2.709236, 5.641876, 12.410099], [7.128589, -0.861431, 12.426135], [6.561393, 2.641229, 12.430708], [8.590612, 1.197261, 12.636594], [3.20591, 2.139732, 12.4219], [6.881411, 0.920607, 10.758809], [1.455688, 1.922035, 10.746916], [8.34829, 2.851363, 10.731567], [2.917294, 3.86836, 10.742053], [7.352662, -2.531021, 10.684634], [8.586742, 1.158646, 8.984261], [3.165717, 2.157909, 8.981741], [2.681945, 5.574818, 8.972555], [7.12072, -0.790093, 8.982763], [6.632199, 2.634498, 8.98001], [2.918325, 3.864019, 7.223299], [4.891653, 2.397781, 7.290113], [6.895263, 0.922018, 7.237223], [1.458913, 1.926973, 7.223733], [8.348039, 2.86932, 7.236301], [7.083498, -0.83036, 5.541588], [6.56935, 2.661931, 5.57657], [8.611246, 1.210364, 5.346626], [3.22468, 2.087691, 5.527404], [2.733249, 5.650104, 5.587703], [3.375749, 0.414226, 14.126115], [6.289172, 4.426519, 14.07509], [5.337998, -1.191389, 14.057761], [7.438154, -2.410345, 14.330572], [4.477377, 5.879795, 14.106101], [3.719119, 1.38764, 16.270039], [6.202364, -1.117448, 16.25647], [3.676678, 6.279303, 16.236451], [6.177698, 3.774234, 16.26697], [3.706051, -1.145604, 16.031334], [4.948044, 2.602439, 0.084616], [4.952826, 5.046181, 0.015571], [2.477317, 0.106871, 0.021051], [7.399493, 5.035795, 0.032602], [4.939573, 0.106163, 0.050468], [6.162447, 3.803764, 1.819552], [3.70156, -1.111554, 1.74412], [3.734163, 1.349565, 1.792689], [6.188828, -1.135646, 1.795766], [3.719634, 6.277494, 1.809237], [7.358182, 5.054363, 3.468098], [4.948686, 0.050752, 3.453738], [4.944206, 2.532512, 3.682949], [4.935008, 5.081531, 3.505822], [2.564574, 0.138169, 3.513472], [5.185204, 0.674497, 12.492801], [4.594359, 4.092311, 12.471156], [1.692555, 0.206547, 12.42735], [3.653411, -1.300379, 12.367932], [8.118249, 4.518209, 12.448705], [4.39864, 5.836093, 10.695756], [6.371749, 4.341749, 10.713916], [3.436797, 0.433929, 10.707813], [5.407174, -1.05595, 10.725204], [4.894829, 2.385242, 10.705262], [3.679315, -1.300285, 8.991419], [8.086483, 4.60157, 8.985668], [5.159742, 0.660545, 8.986993], [4.650967, 4.120115, 8.98482], [1.716039, 0.194216, 8.984189], [5.381746, -1.054752, 7.229231], [7.351012, -2.5179, 7.292846], [4.436388, 5.845072, 7.250147], [6.375998, 4.382379, 7.230333], [3.436616, 0.412709, 7.246103], [4.620256, 4.093397, 5.545897], [1.657103, 0.200492, 5.584207], [3.69214, -1.252548, 5.358685], [8.141442, 4.548599, 5.530868], [5.192341, 0.724625, 5.581226], [5.06976, 0.34212, 15.188876]]}}], "run_times": ["r²SCAN equation of state in the DFT code (1 atoms): 30 s on 16 vCPUs (AMD EPYC).", "vibrations with the learned potential PET-OMat (108 atoms): 71 s on 16 vCPUs (AMD EPYC).", "search for sites, and vibrations, with the learned potential PET-OMat, 4 runs (88 to 108 atoms): 162 to 280 s each on 16 vCPUs (AMD EPYC, Intel Xeon).", "r²SCAN relaxation, 3 runs (100 to 109 atoms): 260 to 507 s each on 16 vCPUs (AMD EPYC).", "r²SCAN relaxation, 11 runs (88 to 108 atoms): 182 to 3,177 s each on 60 vCPUs (AMD EPYC).", "search for the boundary's structure with the learned potential PET-OMat, 3 runs (88 to 100 atoms): 43 to 80 s each on 16 vCPUs (AMD EPYC, Intel Xeon)."]}